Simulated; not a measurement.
{"material": "H in Ta at 500 K", "family": "solutes at the grain boundaries of liners, plugs and other chip metals", "design": {"metal": "Ta", "solute": "H", "kelvin": 500}, "subject": "A solute's segregation to high-angle grain boundaries of a metal", "method": "The DFT code: r²SCAN with PAW at 420 eV and Gaussian smearing of 0.2 eV, extrapolated to none, with spin where the host is Co, and a starting spin on solutes that may keep one. One solute lies in a crystal of 96 to 128 atoms, or at one of three high-angle boundaries in a periodic bicrystal of 80 to 112. The learned potential PET-OMat (or PET-MAD, for Ti, and for O and F in Co, Mo and W) picks up to four sites at each, and DFT relaxes them. The boundaries' widths, the harmonic vibrations and the thermal expansion come from such a potential. White and Coghlan's isotherm combines the sites. Each energy is corrected, from DFT's stress, for the strain that the cell would release if the grain could swell or the boundary widen. The boundary's stiffness is the potential's.", "check_against_measurements": {"summary": "No usable free energy of one solute was found measured in any of these metals, so the checks are on others. On fourteen pairs in Cu, Ni, Al, Pt and Nb, the change between two solutes was 0.28 eV off, against 0.46 for predicting no change, and on ten in Fe it was 0.55 against 0.35, mostly since P and S were 1.1 and 0.7 eV too strong, with nearly every large change in the right direction. The measured values were about 0.6 of ours, so the error grows with the strength. Four pairs in hcp metals were checked, which is too few for a verdict. Ca and Y in Mg (−0.37 and −0.25 eV) were near the −0.32 and −0.27 that we derived from single boundaries' profiles (Mouhib 2024, whose own value from the peak is about −0.16, and Robson 2016). Co and Cr in Zr were too strong by 1.2 and 0.5 eV, against tracer diffusion's −0.07 and 0 (Corvalán Moya 2007), and the cause is unchecked. In an as-grown Ru film, which needn't be at equilibrium, one impurity that segregates in our calculation wasn't enriched at the boundaries (Wang and co-workers). Nothing checks the deepest site or the added volume, and the clean boundaries' energies, which the reports print, failed a check against hot metals, by threefold in W and Mo.", "properties": {"free energy of segregation to the boundaries": {"bar": "unchecked", "least_change_taken_as_resolved": "0.7 eV"}}, "failed": {"a clean boundary's energy": "an error in a change of 0.60 in the logarithm, against a bar of 0.30 and 0.50 for predicting no change"}}, "limits": "Three ordered boundaries stand for a polycrystal's. The sites fill independently, so solutes neither attract nor repel one another, beyond their own images 5 to 10 Å away. Whether the solute would dissolve or precipitate isn't tested. A site is set aside if the boundary rebuilds around it and stays so without the solute. In the small cell one grain can slide about 1 Å towards a solute. Such sites are kept, and their number is rough. A solute with no preference comes out near −0.05 eV, since the sites that are counted can make several monolayers. The boundaries in Ti, hcp Co and Au include twins or other boundaries of low energy, since some that are more general rebuild in the potential. r²SCAN in the DFT code gives hcp Co a fault of −75 mJ/m², against a measured 27 (Korner 1983), and magnetises Pd, which is held nonmagnetic here. The causes are unchecked. A solute with spin starts from one state in each cell, and no lower one is sought. In test cells of non-magnetic metals, of which only Cu's had a grain boundary, other starts lowered none by more than 0.13 eV, except Co in Au (0.7 eV). At the twist boundaries of Ti and hcp Co, the k-mesh lacks some of the cell's symmetry along its long axis, which the DFT code may warn of. The effect wasn't measured.", "values": [{"property": "volume that one dissolved atom adds", "value": 2.726, "unit": "Å³"}, {"property": "free energy of segregation to the boundaries", "value": -0.089, "unit": "eV"}, {"property": "segregation energy at the deepest site that was calculated", "value": -0.123, "unit": "eV"}], "free_energy_of_segregation_eV_by_kelvin": {"400": -0.096, "500": -0.089, "600": -0.085, "700": -0.081, "800": -0.079, "900": -0.077}, "report": "Ta is bcc here, with a = 3.305 Å and a bulk modulus of 202 GPa.\nIn the grain, H (interstitial, 4 neighbours at 1.91 Å and the next at 3.00) changes the volume by +2.73 Å³, or +15% of one Ta atom's. The learned potential PET-OMat relaxed that cell, and r²SCAN relaxed it further.\nThe energy to move one H from the grain to each site, without vibrations, so that a negative one attracts it. The learned potential PET-OMat picked and first relaxed these sites, and r²SCAN in the DFT code relaxed them further wherever its forces asked for that. A site's number names a place in that clean boundary, and is the same for every solute in this metal. Its count can take in other sites that are nearly alike.\n  Σ11(332) tilt, clean 1.24 J/m² at 0 K:\n    -0.01 eV, counted as 23.4 sites/nm² (interstitial, 4 neighbours at 1.95–1.97 Å and the next at 2.84)\n    -0.00 eV, counted as 7.8 sites/nm² (interstitial, 4 neighbours at 1.91–1.93 Å and the next at 2.95)\n    -0.00 eV, counted as 7.8 sites/nm² (interstitial, 4 neighbours at 1.92–1.94 Å and the next at 2.91)\n  Σ5(310) tilt, clean 1.55 J/m² at 0 K:\n    -0.10 eV, counted as 11.6 sites/nm² (interstitial, with like sites only 2.75 Å apart, 4 neighbours at 2.02–2.13 Å and the next at 2.64)\n    -0.09 eV, counted as 11.6 sites/nm² (interstitial, 4 neighbours at 1.97–2.03 Å and the next at 3.10)\n    -0.05 eV, counted as 11.6 sites/nm² (interstitial, 4 neighbours at 1.95–1.97 Å and the next at 2.90)\n  Σ5(210) tilt, clean 1.50 J/m² at 0 K:\n    -0.12 eV, counted as 4.1 sites/nm² (interstitial, 5 neighbours at 1.94–2.19 Å and the next at 3.28)\n    -0.02 eV, counted as 4.1 sites/nm² (interstitial, 4 neighbours at 1.95–1.98 Å and the next at 2.83)\n    +0.00 eV, counted as 4.1 sites/nm² (interstitial, 4 neighbours at 1.96–2.00 Å and the next at 2.80)\n    Sites set aside, since the metal stayed rebuilt in the potential once the solute was gone: 1.\nTo the three boundaries together, at 500 K and a quarter of a monolayer, the free energy of segregation is -0.09 eV. It would be -0.02 without the vibrations and thermal expansion, which are the learned potential's, on the structures that it relaxed.", "cells": [{"cell": "clean grain", "k_mesh": [4, 4, 4], "energy_eV": -1272872.4726593425, "stress_GPa": [[-0.051, 0.0, -0.0], [0.0, -0.051, 0.0], [-0.0, 0.0, -0.051]], "total_site_moment_bohr_magnetons": 0.0, "start_made_by": "the ideal lattice", "start_angstrom": {"symbols": ["Ta", "Ta", "Ta", "Ta", "Ta", "Ta", "Ta", "Ta", "Ta", "Ta", "Ta", "Ta", "Ta", "Ta", "Ta", "Ta", "Ta", "Ta", "Ta", "Ta", "Ta", "Ta", "Ta", "Ta", "Ta", "Ta", "Ta", "Ta", "Ta", "Ta", "Ta", "Ta", "Ta", "Ta", "Ta", "Ta", "Ta", "Ta", "Ta", "Ta", "Ta", "Ta", "Ta", "Ta", "Ta", "Ta", "Ta", "Ta", "Ta", "Ta", "Ta", "Ta", "Ta", "Ta", "Ta", "Ta", "Ta", "Ta", "Ta", "Ta", "Ta", "Ta", "Ta", "Ta", "Ta", "Ta", "Ta", "Ta", "Ta", "Ta", "Ta", "Ta", "Ta", "Ta", "Ta", "Ta", "Ta", "Ta", "Ta", "Ta", "Ta", "Ta", "Ta", "Ta", "Ta", "Ta", "Ta", "Ta", "Ta", "Ta", "Ta", "Ta", "Ta", "Ta", "Ta", "Ta", "Ta", "Ta", "Ta", "Ta", "Ta", "Ta", "Ta", "Ta", "Ta", "Ta", "Ta", "Ta", "Ta", "Ta", "Ta", "Ta", "Ta", "Ta", "Ta", "Ta", "Ta", "Ta", "Ta", "Ta", "Ta", "Ta", "Ta", "Ta", "Ta", "Ta", "Ta", "Ta"], "cell": [[13.2208, 0.0, 0.0], [0.0, 13.2208, 0.0], [0.0, 0.0, 13.2208]], "positions": [[0.0, 0.0, 0.0], [1.6526, 1.6526, 1.6526], [0.0, 0.0, 3.3052], [1.6526, 1.6526, 4.9578], [0.0, 0.0, 6.6104], [1.6526, 1.6526, 8.263], [0.0, 0.0, 9.9156], [1.6526, 1.6526, 11.5682], [0.0, 3.3052, 0.0], [1.6526, 4.9578, 1.6526], [0.0, 3.3052, 3.3052], [1.6526, 4.9578, 4.9578], [0.0, 3.3052, 6.6104], [1.6526, 4.9578, 8.263], [0.0, 3.3052, 9.9156], [1.6526, 4.9578, 11.5682], [0.0, 6.6104, 0.0], [1.6526, 8.263, 1.6526], [0.0, 6.6104, 3.3052], [1.6526, 8.263, 4.9578], [0.0, 6.6104, 6.6104], [1.6526, 8.263, 8.263], [0.0, 6.6104, 9.9156], [1.6526, 8.263, 11.5682], [0.0, 9.9156, 0.0], [1.6526, 11.5682, 1.6526], [0.0, 9.9156, 3.3052], [1.6526, 11.5682, 4.9578], [0.0, 9.9156, 6.6104], [1.6526, 11.5682, 8.263], [0.0, 9.9156, 9.9156], [1.6526, 11.5682, 11.5682], [3.3052, 0.0, 0.0], [4.9578, 1.6526, 1.6526], [3.3052, 0.0, 3.3052], [4.9578, 1.6526, 4.9578], [3.3052, 0.0, 6.6104], [4.9578, 1.6526, 8.263], [3.3052, 0.0, 9.9156], [4.9578, 1.6526, 11.5682], [3.3052, 3.3052, 0.0], [4.9578, 4.9578, 1.6526], [3.3052, 3.3052, 3.3052], [4.9578, 4.9578, 4.9578], [3.3052, 3.3052, 6.6104], [4.9578, 4.9578, 8.263], [3.3052, 3.3052, 9.9156], [4.9578, 4.9578, 11.5682], [3.3052, 6.6104, 0.0], [4.9578, 8.263, 1.6526], [3.3052, 6.6104, 3.3052], [4.9578, 8.263, 4.9578], [3.3052, 6.6104, 6.6104], [4.9578, 8.263, 8.263], [3.3052, 6.6104, 9.9156], [4.9578, 8.263, 11.5682], [3.3052, 9.9156, 0.0], [4.9578, 11.5682, 1.6526], [3.3052, 9.9156, 3.3052], [4.9578, 11.5682, 4.9578], [3.3052, 9.9156, 6.6104], [4.9578, 11.5682, 8.263], [3.3052, 9.9156, 9.9156], [4.9578, 11.5682, 11.5682], [6.6104, 0.0, 0.0], [8.263, 1.6526, 1.6526], [6.6104, 0.0, 3.3052], [8.263, 1.6526, 4.9578], [6.6104, 0.0, 6.6104], [8.263, 1.6526, 8.263], [6.6104, 0.0, 9.9156], [8.263, 1.6526, 11.5682], [6.6104, 3.3052, 0.0], [8.263, 4.9578, 1.6526], [6.6104, 3.3052, 3.3052], [8.263, 4.9578, 4.9578], [6.6104, 3.3052, 6.6104], [8.263, 4.9578, 8.263], [6.6104, 3.3052, 9.9156], [8.263, 4.9578, 11.5682], [6.6104, 6.6104, 0.0], [8.263, 8.263, 1.6526], [6.6104, 6.6104, 3.3052], [8.263, 8.263, 4.9578], [6.6104, 6.6104, 6.6104], [8.263, 8.263, 8.263], [6.6104, 6.6104, 9.9156], [8.263, 8.263, 11.5682], [6.6104, 9.9156, 0.0], [8.263, 11.5682, 1.6526], [6.6104, 9.9156, 3.3052], [8.263, 11.5682, 4.9578], [6.6104, 9.9156, 6.6104], [8.263, 11.5682, 8.263], [6.6104, 9.9156, 9.9156], [8.263, 11.5682, 11.5682], [9.9156, 0.0, 0.0], [11.5682, 1.6526, 1.6526], [9.9156, 0.0, 3.3052], [11.5682, 1.6526, 4.9578], [9.9156, 0.0, 6.6104], [11.5682, 1.6526, 8.263], [9.9156, 0.0, 9.9156], [11.5682, 1.6526, 11.5682], [9.9156, 3.3052, 0.0], [11.5682, 4.9578, 1.6526], [9.9156, 3.3052, 3.3052], [11.5682, 4.9578, 4.9578], [9.9156, 3.3052, 6.6104], [11.5682, 4.9578, 8.263], [9.9156, 3.3052, 9.9156], [11.5682, 4.9578, 11.5682], [9.9156, 6.6104, 0.0], [11.5682, 8.263, 1.6526], [9.9156, 6.6104, 3.3052], [11.5682, 8.263, 4.9578], [9.9156, 6.6104, 6.6104], [11.5682, 8.263, 8.263], [9.9156, 6.6104, 9.9156], [11.5682, 8.263, 11.5682], [9.9156, 9.9156, 0.0], [11.5682, 11.5682, 1.6526], [9.9156, 9.9156, 3.3052], [11.5682, 11.5682, 4.9578], [9.9156, 9.9156, 6.6104], [11.5682, 11.5682, 8.263], [9.9156, 9.9156, 9.9156], [11.5682, 11.5682, 11.5682]]}, "relaxed_by_dft_angstrom": {"symbols": ["Ta", "Ta", "Ta", "Ta", "Ta", "Ta", "Ta", "Ta", "Ta", "Ta", "Ta", "Ta", "Ta", "Ta", "Ta", "Ta", "Ta", "Ta", "Ta", "Ta", "Ta", "Ta", "Ta", "Ta", "Ta", "Ta", "Ta", "Ta", "Ta", "Ta", "Ta", "Ta", "Ta", "Ta", "Ta", "Ta", "Ta", "Ta", "Ta", "Ta", "Ta", "Ta", "Ta", "Ta", "Ta", "Ta", "Ta", "Ta", "Ta", "Ta", "Ta", "Ta", "Ta", "Ta", "Ta", "Ta", "Ta", "Ta", "Ta", "Ta", "Ta", "Ta", "Ta", "Ta", "Ta", "Ta", "Ta", "Ta", "Ta", "Ta", "Ta", "Ta", "Ta", "Ta", "Ta", "Ta", "Ta", "Ta", "Ta", "Ta", "Ta", "Ta", "Ta", "Ta", "Ta", "Ta", "Ta", "Ta", "Ta", "Ta", "Ta", "Ta", "Ta", "Ta", "Ta", "Ta", "Ta", "Ta", "Ta", "Ta", "Ta", "Ta", "Ta", "Ta", "Ta", "Ta", "Ta", "Ta", "Ta", "Ta", "Ta", "Ta", "Ta", "Ta", "Ta", "Ta", "Ta", "Ta", "Ta", "Ta", "Ta", "Ta", "Ta", "Ta", "Ta", "Ta", "Ta", "Ta"], "cell": [[13.2208, 0.0, 0.0], [0.0, 13.2208, 0.0], [0.0, 0.0, 13.2208]], "positions": [[-0.0, -0.0, -0.0], [1.6526, 1.6526, 1.6526], [-0.0, -0.0, 3.3052], [1.6526, 1.6526, 4.9578], [-0.0, -0.0, 6.6104], [1.6526, 1.6526, 8.263], [-0.0, -0.0, 9.9156], [1.6526, 1.6526, 11.5682], [-0.0, 3.3052, -0.0], [1.6526, 4.9578, 1.6526], [-0.0, 3.3052, 3.3052], [1.6526, 4.9578, 4.9578], [-0.0, 3.3052, 6.6104], [1.6526, 4.9578, 8.263], [-0.0, 3.3052, 9.9156], [1.6526, 4.9578, 11.5682], [-0.0, 6.6104, -0.0], [1.6526, 8.263, 1.6526], [-0.0, 6.6104, 3.3052], [1.6526, 8.263, 4.9578], [-0.0, 6.6104, 6.6104], [1.6526, 8.263, 8.263], [-0.0, 6.6104, 9.9156], [1.6526, 8.263, 11.5682], [-0.0, 9.9156, -0.0], [1.6526, 11.5682, 1.6526], [-0.0, 9.9156, 3.3052], [1.6526, 11.5682, 4.9578], [-0.0, 9.9156, 6.6104], [1.6526, 11.5682, 8.263], [-0.0, 9.9156, 9.9156], [1.6526, 11.5682, 11.5682], [3.3052, -0.0, -0.0], [4.9578, 1.6526, 1.6526], [3.3052, -0.0, 3.3052], [4.9578, 1.6526, 4.9578], [3.3052, -0.0, 6.6104], [4.9578, 1.6526, 8.263], [3.3052, -0.0, 9.9156], [4.9578, 1.6526, 11.5682], [3.3052, 3.3052, -0.0], [4.9578, 4.9578, 1.6526], [3.3052, 3.3052, 3.3052], [4.9578, 4.9578, 4.9578], [3.3052, 3.3052, 6.6104], [4.9578, 4.9578, 8.263], [3.3052, 3.3052, 9.9156], [4.9578, 4.9578, 11.5682], [3.3052, 6.6104, -0.0], [4.9578, 8.263, 1.6526], [3.3052, 6.6104, 3.3052], [4.9578, 8.263, 4.9578], [3.3052, 6.6104, 6.6104], [4.9578, 8.263, 8.263], [3.3052, 6.6104, 9.9156], [4.9578, 8.263, 11.5682], [3.3052, 9.9156, -0.0], [4.9578, 11.5682, 1.6526], [3.3052, 9.9156, 3.3052], [4.9578, 11.5682, 4.9578], [3.3052, 9.9156, 6.6104], [4.9578, 11.5682, 8.263], [3.3052, 9.9156, 9.9156], [4.9578, 11.5682, 11.5682], [6.6104, -0.0, -0.0], [8.263, 1.6526, 1.6526], [6.6104, -0.0, 3.3052], [8.263, 1.6526, 4.9578], [6.6104, -0.0, 6.6104], [8.263, 1.6526, 8.263], [6.6104, -0.0, 9.9156], [8.263, 1.6526, 11.5682], [6.6104, 3.3052, -0.0], [8.263, 4.9578, 1.6526], [6.6104, 3.3052, 3.3052], [8.263, 4.9578, 4.9578], [6.6104, 3.3052, 6.6104], [8.263, 4.9578, 8.263], [6.6104, 3.3052, 9.9156], [8.263, 4.9578, 11.5682], [6.6104, 6.6104, -0.0], [8.263, 8.263, 1.6526], [6.6104, 6.6104, 3.3052], [8.263, 8.263, 4.9578], [6.6104, 6.6104, 6.6104], [8.263, 8.263, 8.263], [6.6104, 6.6104, 9.9156], [8.263, 8.263, 11.5682], [6.6104, 9.9156, -0.0], [8.263, 11.5682, 1.6526], [6.6104, 9.9156, 3.3052], [8.263, 11.5682, 4.9578], [6.6104, 9.9156, 6.6104], [8.263, 11.5682, 8.263], [6.6104, 9.9156, 9.9156], [8.263, 11.5682, 11.5682], [9.9156, -0.0, -0.0], [11.5682, 1.6526, 1.6526], [9.9156, -0.0, 3.3052], [11.5682, 1.6526, 4.9578], [9.9156, -0.0, 6.6104], [11.5682, 1.6526, 8.263], [9.9156, -0.0, 9.9156], [11.5682, 1.6526, 11.5682], [9.9156, 3.3052, -0.0], [11.5682, 4.9578, 1.6526], [9.9156, 3.3052, 3.3052], [11.5682, 4.9578, 4.9578], [9.9156, 3.3052, 6.6104], [11.5682, 4.9578, 8.263], [9.9156, 3.3052, 9.9156], [11.5682, 4.9578, 11.5682], [9.9156, 6.6104, -0.0], [11.5682, 8.263, 1.6526], [9.9156, 6.6104, 3.3052], [11.5682, 8.263, 4.9578], [9.9156, 6.6104, 6.6104], [11.5682, 8.263, 8.263], [9.9156, 6.6104, 9.9156], [11.5682, 8.263, 11.5682], [9.9156, 9.9156, -0.0], [11.5682, 11.5682, 1.6526], [9.9156, 9.9156, 3.3052], [11.5682, 11.5682, 4.9578], [9.9156, 9.9156, 6.6104], [11.5682, 11.5682, 8.263], [9.9156, 9.9156, 9.9156], [11.5682, 11.5682, 11.5682]]}}, {"cell": "grain with one H", "site": "interstitial, 4 neighbours at 1.91 Å and the next at 3.00", "energy_from_the_grain_eV": 0.0, "k_mesh": [4, 4, 4], "energy_eV": -1272888.8882347406, "stress_GPa": [[-0.2794, -0.0, -0.0], [-0.0, -0.3102, -0.0], [-0.0, -0.0, -0.2794]], "total_site_moment_bohr_magnetons": 0.0, "start_made_by": "relaxation in the learned potential PET-OMat", "start_angstrom": {"symbols": ["Ta", "Ta", "Ta", "Ta", "Ta", "Ta", "Ta", "Ta", "Ta", "Ta", "Ta", "Ta", "Ta", "Ta", "Ta", "Ta", "Ta", "Ta", "Ta", "Ta", "Ta", "Ta", "Ta", "Ta", "Ta", "Ta", "Ta", "Ta", "Ta", "Ta", "Ta", "Ta", "Ta", "Ta", "Ta", "Ta", "Ta", "Ta", "Ta", "Ta", "Ta", "Ta", "Ta", "Ta", "Ta", "Ta", "Ta", "Ta", "Ta", "Ta", "Ta", "Ta", "Ta", "Ta", "Ta", "Ta", "Ta", "Ta", "Ta", "Ta", "Ta", "Ta", "Ta", "Ta", "Ta", "Ta", "Ta", "Ta", "Ta", "Ta", "Ta", "Ta", "Ta", "Ta", "Ta", "Ta", "Ta", "Ta", "Ta", "Ta", "Ta", "Ta", "Ta", "Ta", "Ta", "Ta", "Ta", "Ta", "Ta", "Ta", "Ta", "Ta", "Ta", "Ta", "Ta", "Ta", "Ta", "Ta", "Ta", "Ta", "Ta", "Ta", "Ta", "Ta", "Ta", "Ta", "Ta", "Ta", "Ta", "Ta", "Ta", "Ta", "Ta", "Ta", "Ta", "Ta", "Ta", "Ta", "Ta", "Ta", "Ta", "Ta", "Ta", "Ta", "Ta", "Ta", "Ta", "Ta", "H"], "cell": [[13.2208, 0.0, 0.0], [0.0, 13.2208, 0.0], [0.0, 0.0, 13.2208]], "positions": [[-0.054773, -0.05099, 0.004482], [1.653247, 1.693349, 1.712503], [0.000326, -0.006169, 3.309331], [1.653247, 1.651184, 4.962875], [-0.000801, -0.002307, 6.614882], [1.653247, 1.651184, 8.26689], [0.000326, -0.006169, 9.920434], [1.653247, 1.693349, 11.517262], [-0.014868, 3.320152, 0.004482], [1.653247, 4.95306, 1.657419], [-0.008326, 3.312543, 3.325983], [1.653247, 4.961387, 4.967476], [0.000365, 3.3024, 6.614882], [1.653247, 4.961387, 8.262289], [-0.008326, 3.312543, 9.903782], [1.653247, 4.95306, 11.572346], [-0.000898, 6.609855, 0.004482], [1.653247, 8.253305, 1.658628], [0.001446, 6.607998, 3.310513], [1.653247, 8.259957, 4.964597], [-0.000467, 6.609009, 6.614882], [1.653247, 8.259957, 8.265168], [0.001446, 6.607998, 9.919252], [1.653247, 8.253305, 11.571137], [0.000311, 9.910099, 0.004482], [1.653247, 11.543008, 1.672598], [0.003905, 9.908669, 3.3101], [1.653247, 11.56706, 4.964143], [0.000757, 9.913203, 6.614882], [1.653247, 11.56706, 8.265622], [0.003905, 9.908669, 9.919665], [1.653247, 11.543008, 11.557167], [3.361268, -0.05099, 0.004482], [4.958096, 1.648528, 1.657404], [3.306169, -0.006169, 3.309331], [4.959992, 1.645242, 4.964101], [3.307296, -0.002307, 6.614882], [4.959992, 1.645242, 8.265664], [3.306169, -0.006169, 9.920434], [4.958096, 1.648528, 11.572361], [3.321362, 3.320152, 0.004482], [4.958865, 4.95449, 1.653825], [3.314821, 3.312543, 3.325983], [4.961606, 4.95505, 4.963485], [3.306129, 3.3024, 6.614882], [4.961606, 4.95505, 8.26628], [3.314821, 3.312543, 9.903782], [4.958865, 4.95449, 11.57594], [3.307393, 6.609855, 0.004482], [4.959278, 8.255162, 1.656284], [3.305049, 6.607998, 3.310513], [4.958307, 8.259626, 4.962459], [3.306962, 6.609009, 6.614882], [4.958307, 8.259626, 8.267306], [3.305049, 6.607998, 9.919252], [4.959278, 8.255162, 11.573481], [3.306184, 9.910099, 0.004482], [4.974747, 11.550616, 1.666056], [3.30259, 9.908669, 3.3101], [4.95712, 11.56568, 4.963923], [3.305738, 9.913203, 6.614882], [4.95712, 11.56568, 8.265842], [3.30259, 9.908669, 9.919665], [4.974747, 11.550616, 11.563709], [6.61164, -0.008824, 0.004482], [8.263647, 1.644667, 1.658531], [6.612866, -0.002883, 3.311227], [8.263647, 1.647496, 4.962839], [6.611604, -0.005137, 6.614882], [8.263647, 1.647496, 8.266926], [6.612866, -0.002883, 9.918538], [8.263647, 1.644667, 11.571234], [6.612908, 3.296099, 0.004482], [8.263647, 4.949957, 1.656973], [6.612688, 3.297479, 3.308355], [8.263647, 4.95159, 4.962117], [6.611509, 3.299581, 6.614882], [8.263647, 4.95159, 8.267648], [6.612688, 3.297479, 9.92141], [8.263647, 4.949957, 11.572792], [6.613362, 6.603203, 0.004482], [8.263647, 8.254151, 1.658197], [6.611224, 6.603534, 3.309542], [8.263647, 8.257103, 4.962569], [6.611334, 6.606057, 6.614882], [8.263647, 8.257103, 8.267196], [6.611224, 6.603534, 9.920223], [8.263647, 8.254151, 11.571568], [6.616241, 9.901772, 0.004482], [8.263647, 11.560759, 1.657364], [6.61225, 9.908109, 3.312841], [8.263647, 11.563579, 4.962744], [6.610882, 9.91157, 6.614882], [8.263647, 11.563579, 8.267021], [6.61225, 9.908109, 9.916924], [8.263647, 11.560759, 11.5724], [9.915655, -0.008824, 0.004482], [11.569199, 1.648528, 1.657404], [9.914429, -0.002883, 3.311227], [11.567303, 1.645242, 4.964101], [9.915691, -0.005137, 6.614882], [11.567303, 1.645242, 8.265664], [9.914429, -0.002883, 9.918538], [11.569199, 1.648528, 11.572361], [9.914387, 3.296099, 0.004482], [11.568429, 4.95449, 1.653825], [9.914607, 3.297479, 3.308355], [11.565689, 4.95505, 4.963485], [9.915786, 3.299581, 6.614882], [11.565689, 4.95505, 8.26628], [9.914607, 3.297479, 9.92141], [11.568429, 4.95449, 11.57594], [9.913933, 6.603203, 0.004482], [11.568017, 8.255162, 1.656284], [9.916071, 6.603534, 3.309542], [11.568988, 8.259626, 4.962459], [9.915961, 6.606057, 6.614882], [11.568988, 8.259626, 8.267306], [9.916071, 6.603534, 9.920223], [11.568017, 8.255162, 11.573481], [9.911054, 9.901772, 0.004482], [11.552547, 11.550616, 1.666056], [9.915045, 9.908109, 3.312841], [11.570175, 11.56568, 4.963923], [9.916412, 9.91157, 6.614882], [11.570175, 11.56568, 8.265842], [9.915045, 9.908109, 9.916924], [11.552547, 11.550616, 11.563709], [1.653247, 0.82118, 0.004482]]}, "relaxed_by_dft_angstrom": {"symbols": ["Ta", "Ta", "Ta", "Ta", "Ta", "Ta", "Ta", "Ta", "Ta", "Ta", "Ta", "Ta", "Ta", "Ta", "Ta", "Ta", "Ta", "Ta", "Ta", "Ta", "Ta", "Ta", "Ta", "Ta", "Ta", "Ta", "Ta", "Ta", "Ta", "Ta", "Ta", "Ta", "Ta", "Ta", "Ta", "Ta", "Ta", "Ta", "Ta", "Ta", "Ta", "Ta", "Ta", "Ta", "Ta", "Ta", "Ta", "Ta", "Ta", "Ta", "Ta", "Ta", "Ta", "Ta", "Ta", "Ta", "Ta", "Ta", "Ta", "Ta", "Ta", "Ta", "Ta", "Ta", "Ta", "Ta", "Ta", "Ta", "Ta", "Ta", "Ta", "Ta", "Ta", "Ta", "Ta", "Ta", "Ta", "Ta", "Ta", "Ta", "Ta", "Ta", "Ta", "Ta", "Ta", "Ta", "Ta", "Ta", "Ta", "Ta", "Ta", "Ta", "Ta", "Ta", "Ta", "Ta", "Ta", "Ta", "Ta", "Ta", "Ta", "Ta", "Ta", "Ta", "Ta", "Ta", "Ta", "Ta", "Ta", "Ta", "Ta", "Ta", "Ta", "Ta", "Ta", "Ta", "Ta", "Ta", "Ta", "Ta", "Ta", "Ta", "Ta", "Ta", "Ta", "Ta", "Ta", "Ta", "H"], "cell": [[13.2208, 0.0, 0.0], [0.0, 13.2208, 0.0], [0.0, 0.0, 13.2208]], "positions": [[-0.056481, -0.038873, 0.004482], [1.653247, 1.681232, 1.71421], [0.002515, -0.005859, 3.314658], [1.653247, 1.651044, 4.966411], [-0.001076, -0.005048, 6.614882], [1.653247, 1.651044, 8.263354], [0.002515, -0.005859, 9.915107], [1.653247, 1.681232, 11.515554], [-0.008232, 3.324207, 0.004482], [1.653247, 4.959643, 1.660793], [-0.003229, 3.308863, 3.32022], [1.653247, 4.957589, 4.966773], [-0.001539, 3.299895, 6.614882], [1.653247, 4.957589, 8.262992], [-0.003229, 3.308863, 9.909545], [1.653247, 4.959643, 11.568972], [-0.002259, 6.608189, 0.004482], [1.653247, 8.254971, 1.659988], [-0.000475, 6.606307, 3.31072], [1.653247, 8.258625, 4.963906], [0.000895, 6.607055, 6.614882], [1.653247, 8.258625, 8.265859], [-0.000475, 6.606307, 9.919045], [1.653247, 8.254971, 11.569776], [-0.003063, 9.903517, 0.004482], [1.653247, 11.538953, 1.665962], [0.002164, 9.906805, 3.314015], [1.653247, 11.562066, 4.962475], [0.000197, 9.911317, 6.614882], [1.653247, 11.562066, 8.26729], [0.002164, 9.906805, 9.91575], [1.653247, 11.538953, 11.563803], [3.362975, -0.038873, 0.004482], [4.963423, 1.648219, 1.655215], [3.30398, -0.005859, 3.314658], [4.96062, 1.647021, 4.962585], [3.307571, -0.005048, 6.614882], [4.96062, 1.647021, 8.267179], [3.30398, -0.005859, 9.915107], [4.963423, 1.648219, 11.57455], [3.314727, 3.324207, 0.004482], [4.96278, 4.956354, 1.655566], [3.309724, 3.308863, 3.32022], [4.960232, 4.953692, 4.963617], [3.308034, 3.299895, 6.614882], [4.960232, 4.953692, 8.266148], [3.309724, 3.308863, 9.909545], [4.96278, 4.956354, 11.574199], [3.308753, 6.608189, 0.004482], [4.959485, 8.256852, 1.658204], [3.306969, 6.606307, 3.31072], [4.959523, 8.257225, 4.964109], [3.3056, 6.607055, 6.614882], [4.959523, 8.257225, 8.265656], [3.306969, 6.606307, 9.919045], [4.959485, 8.256852, 11.57156], [3.309558, 9.903517, 0.004482], [4.968985, 11.554296, 1.660959], [3.304331, 9.906805, 3.314015], [4.957816, 11.56439, 4.963696], [3.306297, 9.911317, 6.614882], [4.957816, 11.56439, 8.266069], [3.304331, 9.906805, 9.91575], [4.968985, 11.554296, 11.568806], [6.615176, -0.008685, 0.004482], [8.263647, 1.647408, 1.658806], [6.61135, -0.004661, 3.311855], [8.263647, 1.646222, 4.962609], [6.611374, -0.003862, 6.614882], [8.263647, 1.646222, 8.267156], [6.61135, -0.004661, 9.917909], [8.263647, 1.647408, 11.570959], [6.61124, 3.301093, 0.004482], [8.263647, 4.951842, 1.657532], [6.612461, 3.29877, 3.309051], [8.263647, 4.952995, 4.962059], [6.613371, 3.300426, 6.614882], [8.263647, 4.952995, 8.267706], [6.612461, 3.29877, 9.920714], [8.263647, 4.951842, 11.572232], [6.612671, 6.604534, 0.004482], [8.263647, 8.256104, 1.656835], [6.612874, 6.605934, 3.310758], [8.263647, 8.259028, 4.962269], [6.611034, 6.604131, 6.614882], [8.263647, 8.259028, 8.267496], [6.612874, 6.605934, 9.919006], [8.263647, 8.256104, 11.57293], [6.615538, 9.90557, 0.004482], [8.263647, 11.563265, 1.659269], [6.612382, 9.909467, 3.311468], [8.263647, 11.562733, 4.964606], [6.610824, 9.910164, 6.614882], [8.263647, 11.562733, 8.265159], [6.612382, 9.909467, 9.918297], [8.263647, 11.563265, 11.570496], [9.912119, -0.008685, 0.004482], [11.563871, 1.648219, 1.655215], [9.915944, -0.004661, 3.311855], [11.566674, 1.647021, 4.962585], [9.915921, -0.003862, 6.614882], [11.566674, 1.647021, 8.267179], [9.915944, -0.004661, 9.917909], [11.563871, 1.648219, 11.57455], [9.916054, 3.301093, 0.004482], [11.564515, 4.956354, 1.655566], [9.914834, 3.29877, 3.309051], [11.567062, 4.953692, 4.963617], [9.913924, 3.300426, 6.614882], [11.567062, 4.953692, 8.266148], [9.914834, 3.29877, 9.920714], [11.564515, 4.956354, 11.574199], [9.914624, 6.604534, 0.004482], [11.56781, 8.256852, 1.658204], [9.914421, 6.605934, 3.310758], [11.567771, 8.257225, 4.964109], [9.916261, 6.604131, 6.614882], [11.567771, 8.257225, 8.265656], [9.914421, 6.605934, 9.919006], [11.56781, 8.256852, 11.57156], [9.911756, 9.90557, 0.004482], [11.55831, 11.554296, 1.660959], [9.914913, 9.909467, 3.311468], [11.569479, 11.56439, 4.963696], [9.916471, 9.910164, 6.614882], [11.569479, 11.56439, 8.266069], [9.914913, 9.909467, 9.918297], [11.55831, 11.554296, 11.568806], [1.653247, 0.82118, 0.004482]]}}, {"cell": "clean Σ11(332) tilt boundary", "k_mesh": [4, 6, 1], "energy_eV": -795537.3763485311, "stress_GPa": [[-1.1712, 0.0, -0.0], [0.0, -0.2354, -0.0], [-0.0, -0.0, 0.5971]], "total_site_moment_bohr_magnetons": 0.0, "start_made_by": "relaxation in the learned potential PET-OMat", "start_angstrom": {"symbols": ["Ta", "Ta", "Ta", "Ta", "Ta", "Ta", "Ta", "Ta", "Ta", "Ta", "Ta", "Ta", "Ta", "Ta", "Ta", "Ta", "Ta", "Ta", "Ta", "Ta", "Ta", "Ta", "Ta", "Ta", "Ta", "Ta", "Ta", "Ta", "Ta", "Ta", "Ta", "Ta", "Ta", "Ta", "Ta", "Ta", "Ta", "Ta", "Ta", "Ta", "Ta", "Ta", "Ta", "Ta", "Ta", "Ta", "Ta", "Ta", "Ta", "Ta", "Ta", "Ta", "Ta", "Ta", "Ta", "Ta", "Ta", "Ta", "Ta", "Ta", "Ta", "Ta", "Ta", "Ta", "Ta", "Ta", "Ta", "Ta", "Ta", "Ta", "Ta", "Ta", "Ta", "Ta", "Ta", "Ta", "Ta", "Ta", "Ta", "Ta"], "cell": [[9.348517, -0.0, 0.0], [0.0, 5.481054, 0.0], [0.0, 0.0, 28.438871]], "positions": [[5.85317, 3.288017, 21.998238], [8.190299, 1.697845, 22.157247], [5.85317, 0.303761, 23.309575], [8.190299, 4.204985, 23.75922], [5.85317, 2.772866, 24.645534], [8.190299, 1.244891, 25.220324], [5.85317, 5.255271, 26.006333], [8.190299, 3.755041, 26.669525], [5.85317, 2.259734, 27.398179], [8.190299, 0.774273, 28.089296], [1.178911, 4.753083, 0.368578], [3.51604, 3.267622, 1.059695], [1.178911, 1.772315, 1.788349], [3.51604, 0.272085, 2.45154], [1.178911, 4.282465, 3.23755], [3.51604, 2.75449, 3.81234], [1.178911, 1.322371, 4.698653], [3.51604, 5.223596, 5.148298], [1.178911, 3.829511, 6.300626], [3.51604, 2.239339, 6.459635], [5.85317, 0.54749, 20.679071], [3.51604, 4.438372, 20.520062], [5.85317, 3.044288, 19.367734], [3.51604, 1.464458, 18.918089], [5.85317, 0.032339, 18.031776], [3.51604, 3.985418, 17.456985], [5.85317, 2.514744, 16.670976], [3.51604, 1.014514, 16.007784], [5.85317, 5.000261, 15.27913], [3.51604, 3.5148, 14.588013], [5.85317, 2.012556, 13.86986], [3.51604, 0.527095, 13.178743], [5.85317, 4.512842, 12.450089], [3.51604, 3.012612, 11.786898], [5.85317, 1.541938, 11.000888], [3.51604, 5.495017, 10.426098], [5.85317, 4.062898, 9.539785], [3.51604, 2.483068, 9.09014], [5.85317, 1.088984, 7.937812], [3.51604, 4.979866, 7.778803], [1.178911, 3.288017, 21.998238], [3.51604, 1.697845, 22.157247], [1.178911, 0.303761, 23.309575], [3.51604, 4.204985, 23.75922], [1.178911, 2.772866, 24.645534], [3.51604, 1.244891, 25.220324], [1.178911, 5.255271, 26.006333], [3.51604, 3.755041, 26.669525], [1.178911, 2.259734, 27.398179], [3.51604, 0.774273, 28.089296], [5.85317, 4.753083, 0.368578], [8.190299, 3.267622, 1.059695], [5.85317, 1.772315, 1.788349], [8.190299, 0.272085, 2.45154], [5.85317, 4.282465, 3.23755], [8.190299, 2.75449, 3.81234], [5.85317, 1.322371, 4.698653], [8.190299, 5.223596, 5.148298], [5.85317, 3.829511, 6.300626], [8.190299, 2.239339, 6.459635], [1.178911, 0.54749, 20.679071], [8.190299, 4.438372, 20.520062], [1.178911, 3.044288, 19.367734], [8.190299, 1.464458, 18.918089], [1.178911, 0.032339, 18.031776], [8.190299, 3.985418, 17.456985], [1.178911, 2.514744, 16.670976], [8.190299, 1.014514, 16.007784], [1.178911, 5.000261, 15.27913], [8.190299, 3.5148, 14.588013], [1.178911, 2.012556, 13.86986], [8.190299, 0.527095, 13.178743], [1.178911, 4.512842, 12.450089], [8.190299, 3.012612, 11.786898], [1.178911, 1.541938, 11.000888], [8.190299, 5.495017, 10.426098], [1.178911, 4.062898, 9.539785], [8.190299, 2.483068, 9.09014], [1.178911, 1.088984, 7.937812], [8.190299, 4.979866, 7.778803]]}, "relaxed_by_dft_angstrom": {"symbols": ["Ta", "Ta", "Ta", "Ta", "Ta", "Ta", "Ta", "Ta", "Ta", "Ta", "Ta", "Ta", "Ta", "Ta", "Ta", "Ta", "Ta", "Ta", "Ta", "Ta", "Ta", "Ta", "Ta", "Ta", "Ta", "Ta", "Ta", "Ta", "Ta", "Ta", "Ta", "Ta", "Ta", "Ta", "Ta", "Ta", "Ta", "Ta", "Ta", "Ta", "Ta", "Ta", "Ta", "Ta", "Ta", "Ta", "Ta", "Ta", "Ta", "Ta", "Ta", "Ta", "Ta", "Ta", "Ta", "Ta", "Ta", "Ta", "Ta", "Ta", "Ta", "Ta", "Ta", "Ta", "Ta", "Ta", "Ta", "Ta", "Ta", "Ta", "Ta", "Ta", "Ta", "Ta", "Ta", "Ta", "Ta", "Ta", "Ta", "Ta"], "cell": [[9.348517, 0.0, 0.0], [0.0, 5.481054, 0.0], [0.0, 0.0, 28.438871]], "positions": [[5.85317, 3.276907, 22.007312], [8.190299, 1.690925, 22.125969], [5.85317, 0.286751, 23.280063], [8.190299, 4.209502, 23.778379], [5.85317, 2.76092, 24.634595], [8.190299, 1.24872, 25.24678], [5.85317, 5.25203, 25.992654], [8.190299, 3.761861, 26.69059], [5.85317, 2.259478, 27.392755], [8.190299, 0.776285, 28.102519], [1.178911, 4.751072, 0.355355], [3.51604, 3.267878, 1.065118], [1.178911, 1.765496, 1.767283], [3.51604, 0.275326, 2.46522], [1.178911, 4.278636, 3.211094], [3.51604, 2.766436, 3.823278], [1.178911, 1.317854, 4.679494], [3.51604, 5.240605, 5.17781], [1.178911, 3.836431, 6.331905], [3.51604, 2.250449, 6.450561], [5.85317, 0.53638, 20.669997], [3.51604, 4.431452, 20.55134], [5.85317, 3.027278, 19.397246], [3.51604, 1.468975, 18.89893], [5.85317, 0.020393, 18.042714], [3.51604, 3.989247, 17.430529], [5.85317, 2.511503, 16.684655], [3.51604, 1.021334, 15.986719], [5.85317, 5.000005, 15.284554], [3.51604, 3.516812, 14.57479], [5.85317, 2.010545, 13.883083], [3.51604, 0.527351, 13.17332], [5.85317, 4.506023, 12.471155], [3.51604, 3.015853, 11.773218], [5.85317, 1.538109, 11.027344], [3.51604, 5.506963, 10.41516], [5.85317, 4.058381, 9.558944], [3.51604, 2.500078, 9.060628], [5.85317, 1.095904, 7.906533], [3.51604, 4.990976, 7.787877], [1.178911, 3.276907, 22.007312], [3.51604, 1.690925, 22.125969], [1.178911, 0.286751, 23.280063], [3.51604, 4.209502, 23.778379], [1.178911, 2.76092, 24.634595], [3.51604, 1.24872, 25.24678], [1.178911, 5.25203, 25.992654], [3.51604, 3.761861, 26.69059], [1.178911, 2.259478, 27.392755], [3.51604, 0.776285, 28.102519], [5.85317, 4.751072, 0.355355], [8.190299, 3.267878, 1.065118], [5.85317, 1.765496, 1.767283], [8.190299, 0.275326, 2.46522], [5.85317, 4.278636, 3.211094], [8.190299, 2.766436, 3.823278], [5.85317, 1.317854, 4.679494], [8.190299, 5.240605, 5.17781], [5.85317, 3.836431, 6.331905], [8.190299, 2.250449, 6.450561], [1.178911, 0.53638, 20.669997], [8.190299, 4.431452, 20.55134], [1.178911, 3.027278, 19.397246], [8.190299, 1.468975, 18.89893], [1.178911, 0.020393, 18.042714], [8.190299, 3.989247, 17.430529], [1.178911, 2.511503, 16.684655], [8.190299, 1.021334, 15.986719], [1.178911, 5.000005, 15.284554], [8.190299, 3.516812, 14.57479], [1.178911, 2.010545, 13.883083], [8.190299, 0.527351, 13.17332], [1.178911, 4.506023, 12.471155], [8.190299, 3.015853, 11.773218], [1.178911, 1.538109, 11.027344], [8.190299, 5.506963, 10.41516], [1.178911, 4.058381, 9.558944], [8.190299, 2.500078, 9.060628], [1.178911, 1.095904, 7.906533], [8.190299, 4.990976, 7.787877]]}}, {"cell": "Σ11(332) tilt boundary with one H", "site": "interstitial, 4 neighbours at 1.95–1.97 Å and the next at 2.84", "energy_from_the_grain_eV": -0.012, "k_mesh": [4, 6, 1], "energy_eV": -795553.8035263206, "stress_GPa": [[-1.5741, -0.0139, 0.0176], [-0.0139, -0.5332, 0.0913], [0.0176, 0.0913, 0.2433]], "total_site_moment_bohr_magnetons": 0.0, "start_made_by": "relaxation in the learned potential PET-OMat", "start_angstrom": {"symbols": ["Ta", "Ta", "Ta", "Ta", "Ta", "Ta", "Ta", "Ta", "Ta", "Ta", "Ta", "Ta", "Ta", "Ta", "Ta", "Ta", "Ta", "Ta", "Ta", "Ta", "Ta", "Ta", "Ta", "Ta", "Ta", "Ta", "Ta", "Ta", "Ta", "Ta", "Ta", "Ta", "Ta", "Ta", "Ta", "Ta", "Ta", "Ta", "Ta", "Ta", "Ta", "Ta", "Ta", "Ta", "Ta", "Ta", "Ta", "Ta", "Ta", "Ta", "Ta", "Ta", "Ta", "Ta", "Ta", "Ta", "Ta", "Ta", "Ta", "Ta", "Ta", "Ta", "Ta", "Ta", "Ta", "Ta", "Ta", "Ta", "Ta", "Ta", "Ta", "Ta", "Ta", "Ta", "Ta", "Ta", "Ta", "Ta", "Ta", "Ta", "H"], "cell": [[9.348517, 0.0, 0.0], [0.0, 5.481054, 0.0], [0.0, 0.0, 28.438871]], "positions": [[5.868358, 3.312, 22.030896], [8.199, 1.69633, 22.135601], [5.883885, 0.322095, 23.288835], [8.192113, 4.22477, 23.798449], [5.858506, 2.79497, 24.656343], [8.183756, 1.260802, 25.262405], [5.850254, 5.271549, 26.011937], [8.181829, 3.785084, 26.715758], [5.842801, 2.276246, 27.409242], [8.185645, 0.796171, 28.124779], [1.170008, 4.768711, 0.372402], [3.5116, 3.287206, 1.08272], [1.175065, 1.782811, 1.783982], [3.514588, 0.291969, 2.480753], [1.180354, 4.294005, 3.226359], [3.517561, 2.78182, 3.838749], [1.183383, 1.33251, 4.691169], [3.522639, 5.255843, 5.192978], [1.18953, 3.84689, 6.334142], [3.527358, 2.261996, 6.466271], [5.86824, 0.515676, 20.681734], [3.525596, 4.413003, 20.448959], [5.846219, 2.997695, 19.418703], [3.528019, 1.443743, 18.849142], [5.866264, -0.009051, 18.048958], [3.52524, 3.971112, 17.402624], [5.865761, 2.488534, 16.691432], [3.52471, 1.001199, 15.970867], [5.86388, 4.978104, 15.285461], [3.524136, 3.496833, 14.56923], [5.863587, 1.991144, 13.885683], [3.524359, 0.509141, 13.173122], [5.86375, 4.4883, 12.473815], [3.525206, 3.000391, 11.77756], [5.863751, 1.522622, 11.031207], [3.526583, 5.492942, 10.422327], [5.864434, 4.044787, 9.561954], [3.528555, 2.487488, 9.07205], [5.866279, 1.089423, 7.905255], [3.529736, 4.985827, 7.801713], [1.164633, 3.321517, 22.0297], [3.508133, 1.782389, 21.943941], [1.145602, 0.310462, 23.291437], [3.497124, 4.173835, 23.781211], [1.16153, 2.772754, 24.653973], [3.504248, 1.296555, 25.302696], [1.171528, 5.27026, 26.005735], [3.508351, 3.786019, 26.710954], [1.176944, 2.278328, 27.410731], [3.507098, 0.796712, 28.126981], [5.852056, 4.768974, 0.370338], [8.186636, 3.284478, 1.082405], [5.851864, 1.783182, 1.78353], [8.18864, 0.29087, 2.481681], [5.853653, 4.294055, 3.225077], [8.191599, 2.781784, 3.839199], [5.857977, 1.332347, 4.690442], [8.196764, 5.255584, 5.193644], [5.863918, 3.84692, 6.333571], [8.201391, 2.261564, 6.466715], [1.188825, 0.521343, 20.682642], [8.200518, 4.421121, 20.530344], [1.210939, 2.999285, 19.417227], [8.202079, 1.463467, 18.900289], [1.185114, -0.008518, 18.048229], [8.200142, 3.970667, 17.430161], [1.183014, 2.488322, 16.690509], [8.198677, 1.001517, 15.992912], [1.18407, 4.978127, 15.285049], [8.198181, 3.496119, 14.57892], [1.184813, 1.991121, 13.885281], [8.198565, 0.508329, 13.177859], [1.185932, 4.488311, 12.473645], [8.199337, 2.999087, 11.779527], [1.187915, 1.522551, 11.031085], [8.200745, 5.492001, 10.423583], [1.189669, 4.044911, 9.562059], [8.202914, 2.486731, 9.072561], [1.191849, 1.089245, 7.905243], [8.203769, 4.9852, 7.802363], [3.926148, 0.575056, 23.487081]]}, "relaxed_by_dft_angstrom": {"symbols": ["Ta", "Ta", "Ta", "Ta", "Ta", "Ta", "Ta", "Ta", "Ta", "Ta", "Ta", "Ta", "Ta", "Ta", "Ta", "Ta", "Ta", "Ta", "Ta", "Ta", "Ta", "Ta", "Ta", "Ta", "Ta", "Ta", "Ta", "Ta", "Ta", "Ta", "Ta", "Ta", "Ta", "Ta", "Ta", "Ta", "Ta", "Ta", "Ta", "Ta", "Ta", "Ta", "Ta", "Ta", "Ta", "Ta", "Ta", "Ta", "Ta", "Ta", "Ta", "Ta", "Ta", "Ta", "Ta", "Ta", "Ta", "Ta", "Ta", "Ta", "Ta", "Ta", "Ta", "Ta", "Ta", "Ta", "Ta", "Ta", "Ta", "Ta", "Ta", "Ta", "Ta", "Ta", "Ta", "Ta", "Ta", "Ta", "Ta", "Ta", "H"], "cell": [[9.348517, 0.0, 0.0], [0.0, 5.481054, 0.0], [0.0, 0.0, 28.438871]], "positions": [[5.862596, 3.293406, 22.008303], [8.191797, 1.697373, 22.146801], [5.885938, 0.293481, 23.273926], [8.188691, 4.206255, 23.798072], [5.857651, 2.771178, 24.647128], [8.183325, 1.251409, 25.259891], [5.857406, 5.25367, 26.013874], [8.187164, 3.768924, 26.709064], [5.854961, 2.263021, 27.41168], [8.18991, 0.781656, 28.122326], [1.17646, 4.754765, 0.370839], [3.515218, 3.273576, 1.08111], [1.177127, 1.772254, 1.780064], [3.515131, 0.280924, 2.478529], [1.178294, 4.283675, 3.224051], [3.515813, 2.772986, 3.835227], [1.179413, 1.321906, 4.688907], [3.516029, 5.244225, 5.190416], [1.181861, 3.83777, 6.336728], [3.518719, 2.251439, 6.459778], [5.873705, 0.540854, 20.662063], [3.52521, 4.43851, 20.504793], [5.858463, 3.035695, 19.400063], [3.528198, 1.481, 18.880832], [5.866467, 0.02147, 18.039167], [3.527224, 3.991456, 17.421136], [5.868055, 2.51084, 16.684323], [3.528301, 1.019121, 15.981123], [5.865629, 4.994326, 15.281982], [3.527277, 3.509841, 14.572162], [5.864219, 2.003403, 13.882292], [3.527303, 0.519454, 13.173882], [5.864431, 4.497856, 12.472102], [3.526897, 3.007768, 11.775148], [5.863615, 1.53052, 11.028766], [3.526416, 5.499854, 10.419338], [5.862086, 4.05116, 9.561352], [3.52534, 2.493775, 9.067098], [5.85961, 1.092118, 7.908701], [3.522399, 4.988917, 7.79714], [1.163753, 3.298205, 21.998459], [3.501059, 1.746301, 22.03035], [1.129445, 0.281243, 23.279831], [3.494624, 4.157137, 23.794995], [1.163355, 2.751979, 24.63853], [3.500692, 1.264424, 25.313073], [1.171508, 5.253232, 26.000404], [3.513405, 3.759939, 26.712596], [1.175179, 2.263095, 27.408668], [3.513985, 0.780423, 28.126453], [5.855561, 4.754419, 0.372209], [8.190209, 3.274671, 1.079853], [5.853668, 1.77158, 1.782246], [8.190693, 0.281056, 2.481304], [5.853853, 4.283325, 3.225101], [8.190217, 2.771807, 3.837403], [5.853558, 1.322011, 4.689107], [8.190318, 5.246178, 5.191557], [5.855923, 3.837876, 6.336641], [8.193445, 2.254062, 6.463237], [1.181924, 0.548537, 20.665246], [8.198861, 4.44652, 20.560764], [1.200844, 3.039393, 19.393599], [8.202647, 1.480084, 18.895792], [1.19089, 0.02397, 18.040014], [8.202658, 3.988664, 17.425003], [1.186412, 2.510469, 16.682026], [8.201381, 1.017397, 15.98937], [1.189253, 4.995374, 15.281735], [8.201723, 3.509042, 14.575968], [1.190241, 2.003511, 13.881739], [8.20115, 0.519287, 13.175437], [1.189755, 4.497802, 12.472206], [8.201372, 3.007013, 11.776938], [1.189075, 1.530757, 11.02871], [8.200697, 5.499149, 10.42068], [1.188472, 4.050936, 9.561458], [8.199661, 2.492752, 9.06943], [1.185291, 1.092097, 7.909313], [8.196915, 4.987007, 7.797931], [3.947418, 0.560718, 23.540546]]}}, {"cell": "Σ11(332) tilt boundary with one H", "site": "interstitial, 4 neighbours at 1.91–1.93 Å and the next at 2.95", "energy_from_the_grain_eV": -0.004, "k_mesh": [4, 6, 1], "energy_eV": -795553.7951849024, "stress_GPa": [[-1.5634, 0.0126, 0.0091], [0.0126, -0.5706, -0.0086], [0.0091, -0.0086, 0.2356]], "total_site_moment_bohr_magnetons": 0.0, "start_made_by": "relaxation in the learned potential PET-OMat", "start_angstrom": {"symbols": ["Ta", "Ta", "Ta", "Ta", "Ta", "Ta", "Ta", "Ta", "Ta", "Ta", "Ta", "Ta", "Ta", "Ta", "Ta", "Ta", "Ta", "Ta", "Ta", "Ta", "Ta", "Ta", "Ta", "Ta", "Ta", "Ta", "Ta", "Ta", "Ta", "Ta", "Ta", "Ta", "Ta", "Ta", "Ta", "Ta", "Ta", "Ta", "Ta", "Ta", "Ta", "Ta", "Ta", "Ta", "Ta", "Ta", "Ta", "Ta", "Ta", "Ta", "Ta", "Ta", "Ta", "Ta", "Ta", "Ta", "Ta", "Ta", "Ta", "Ta", "Ta", "Ta", "Ta", "Ta", "Ta", "Ta", "Ta", "Ta", "Ta", "Ta", "Ta", "Ta", "Ta", "Ta", "Ta", "Ta", "Ta", "Ta", "Ta", "Ta", "H"], "cell": [[9.348517, 0.0, 0.0], [0.0, 5.481054, 0.0], [0.0, 0.0, 28.438871]], "positions": [[5.854779, 3.28377, 22.024311], [8.193401, 1.696951, 22.132603], [5.858466, 0.295598, 23.290755], [8.194376, 4.217264, 23.78659], [5.856653, 2.769896, 24.64556], [8.194183, 1.25781, 25.254117], [5.856641, 5.262955, 26.000045], [8.194182, 3.77234, 26.6958], [5.857008, 2.270674, 27.398418], [8.194597, 0.786816, 28.105983], [1.183923, 4.762669, 0.359056], [3.521475, 3.279105, 1.066311], [1.185458, 1.777389, 1.769469], [3.523132, 0.287709, 2.465893], [1.188205, 4.290563, 3.209063], [3.524485, 2.779775, 3.824419], [1.191102, 1.328682, 4.676446], [3.534552, 5.256414, 5.177546], [1.193276, 3.852026, 6.310849], [3.522756, 2.265636, 6.454949], [5.853262, 0.537241, 20.68403], [3.518722, 4.430533, 20.55513], [5.854714, 3.024618, 19.417184], [3.517556, 1.466263, 18.9086], [5.853659, 0.015198, 18.057652], [3.512807, 3.985309, 17.439418], [5.854218, 2.511393, 16.712927], [3.51414, 1.015426, 16.001853], [5.854007, 4.982108, 15.310093], [3.513623, 3.503849, 14.583084], [5.87952, 2.017081, 13.936072], [3.457162, 0.51221, 13.185119], [5.874053, 4.432576, 12.472152], [3.492959, 3.022303, 11.772631], [5.853784, 1.554764, 10.942852], [3.484756, 5.486499, 10.40104], [5.853941, 4.071019, 9.540977], [3.52336, 2.488169, 9.066841], [5.866541, 1.092588, 7.854095], [3.518793, 4.988414, 7.785549], [1.18158, 3.283176, 22.023266], [3.519413, 1.697194, 22.131298], [1.181964, 0.295277, 23.291656], [3.520051, 4.219474, 23.783778], [1.183139, 2.770033, 24.645229], [3.519813, 1.25806, 25.253536], [1.182548, 5.262725, 26.000299], [3.519931, 3.772486, 26.694786], [1.182939, 2.270881, 27.398385], [3.520344, 0.786994, 28.105518], [5.857882, 4.76283, 0.359071], [8.195636, 3.279206, 1.066456], [5.859777, 1.777472, 1.768489], [8.197545, 0.2873, 2.466786], [5.861908, 4.290151, 3.211403], [8.200902, 2.77997, 3.82351], [5.865002, 1.332962, 4.672339], [8.199703, 5.255918, 5.180129], [5.868152, 3.843382, 6.322301], [8.214248, 2.263989, 6.45146], [1.18324, 0.53659, 20.685951], [8.193139, 4.433885, 20.566857], [1.182239, 3.024726, 19.414538], [8.193995, 1.467259, 18.916187], [1.1788, 0.015554, 18.0618], [8.19492, 3.985274, 17.45444], [1.176895, 2.50109, 16.70603], [8.188891, 1.013835, 16.003047], [1.182025, 4.990443, 15.303433], [8.195258, 3.51626, 14.593296], [1.163265, 1.997507, 13.903337], [8.203774, 0.509942, 13.182652], [1.161938, 4.49332, 12.480833], [8.197133, 2.990516, 11.772768], [1.176658, 1.528658, 11.032213], [8.194483, 5.49432, 10.417012], [1.178229, 4.046892, 9.552406], [8.18775, 2.489222, 9.058834], [1.188846, 1.093155, 7.906478], [8.20857, 4.985534, 7.790588], [5.271262, 0.780999, 12.576061]]}, "relaxed_by_dft_angstrom": {"symbols": ["Ta", "Ta", "Ta", "Ta", "Ta", "Ta", "Ta", "Ta", "Ta", "Ta", "Ta", "Ta", "Ta", "Ta", "Ta", "Ta", "Ta", "Ta", "Ta", "Ta", "Ta", "Ta", "Ta", "Ta", "Ta", "Ta", "Ta", "Ta", "Ta", "Ta", "Ta", "Ta", "Ta", "Ta", "Ta", "Ta", "Ta", "Ta", "Ta", "Ta", "Ta", "Ta", "Ta", "Ta", "Ta", "Ta", "Ta", "Ta", "Ta", "Ta", "Ta", "Ta", "Ta", "Ta", "Ta", "Ta", "Ta", "Ta", "Ta", "Ta", "Ta", "Ta", "Ta", "Ta", "Ta", "Ta", "Ta", "Ta", "Ta", "Ta", "Ta", "Ta", "Ta", "Ta", "Ta", "Ta", "Ta", "Ta", "Ta", "Ta", "H"], "cell": [[9.348517, 0.0, 0.0], [0.0, 5.481054, 0.0], [0.0, 0.0, 28.438871]], "positions": [[5.857231, 3.281726, 22.019108], [8.194482, 1.696615, 22.133612], [5.859508, 0.29423, 23.290276], [8.196064, 4.217777, 23.785457], [5.85969, 2.769072, 24.642399], [8.196802, 1.256541, 25.252675], [5.859743, 5.260395, 25.998528], [8.197218, 3.770585, 26.695204], [5.860285, 2.267337, 27.395964], [8.198061, 0.785597, 28.105506], [1.186937, 4.760509, 0.358048], [3.523509, 3.276958, 1.06742], [1.186974, 1.773456, 1.768632], [3.524864, 0.28399, 2.465072], [1.187264, 4.285875, 3.209399], [3.5226, 2.774172, 3.821945], [1.186138, 1.320272, 4.680011], [3.527482, 5.247963, 5.174487], [1.184231, 3.841576, 6.321708], [3.524393, 2.256976, 6.447959], [5.854953, 0.535274, 20.683144], [3.517643, 4.429869, 20.556469], [5.852611, 3.023405, 19.41348], [3.514487, 1.467737, 18.907264], [5.852574, 0.015386, 18.059157], [3.51525, 3.986137, 17.443925], [5.85666, 2.507706, 16.71099], [3.513203, 1.011423, 16.000778], [5.862365, 4.982677, 15.312035], [3.514179, 3.513093, 14.592157], [5.876148, 2.034289, 13.936868], [3.459832, 0.513078, 13.192543], [5.868386, 4.441024, 12.468809], [3.498538, 3.019302, 11.763687], [5.86078, 1.548967, 10.962915], [3.490693, 5.505701, 10.396179], [5.851009, 4.056959, 9.545798], [3.503231, 2.503838, 9.054279], [5.858712, 1.10124, 7.889816], [3.512266, 4.995324, 7.775999], [1.185131, 3.280401, 22.020175], [3.520942, 1.69485, 22.132714], [1.18405, 0.293817, 23.290803], [3.521382, 4.217825, 23.784339], [1.184929, 2.768772, 24.643651], [3.522612, 1.256739, 25.252083], [1.186472, 5.260398, 25.998834], [3.523437, 3.770429, 26.694664], [1.186297, 2.267967, 27.39683], [3.523613, 0.785422, 28.105101], [5.861031, 4.759752, 0.357432], [8.198965, 3.277509, 1.067337], [5.861709, 1.773642, 1.766351], [8.19815, 0.283974, 2.465779], [5.861879, 4.285219, 3.208899], [8.201006, 2.774744, 3.821762], [5.860819, 1.326946, 4.667091], [8.194519, 5.247695, 5.177557], [5.861732, 3.84099, 6.324724], [8.19789, 2.256507, 6.445916], [1.182174, 0.535574, 20.684077], [8.193998, 4.432067, 20.563411], [1.179016, 3.023565, 19.413204], [8.192299, 1.465142, 18.911591], [1.179455, 0.014515, 18.059118], [8.193385, 3.984651, 17.4528], [1.179819, 2.502956, 16.700877], [8.192735, 1.011096, 16.005155], [1.180233, 4.991838, 15.295429], [8.1996, 3.510534, 14.600105], [1.171262, 2.005126, 13.897031], [8.208915, 0.512207, 13.187718], [1.168848, 4.504935, 12.47942], [8.195143, 3.000867, 11.773264], [1.170868, 1.538926, 11.030205], [8.189928, 5.50545, 10.414132], [1.172904, 4.0618, 9.556422], [8.192957, 2.502348, 9.053625], [1.180668, 1.102312, 7.904401], [8.199184, 4.995375, 7.78607], [5.281067, 0.777132, 12.61414]]}}, {"cell": "Σ11(332) tilt boundary with one H", "site": "interstitial, 4 neighbours at 1.92–1.94 Å and the next at 2.91", "energy_from_the_grain_eV": -0.002, "k_mesh": [4, 6, 1], "energy_eV": -795553.7935888597, "stress_GPa": [[-1.5734, 0.0102, -0.0063], [0.0102, -0.5208, 0.0492], [-0.0063, 0.0492, 0.2512]], "total_site_moment_bohr_magnetons": 0.0, "start_made_by": "relaxation in the learned potential PET-OMat", "start_angstrom": {"symbols": ["Ta", "Ta", "Ta", "Ta", "Ta", "Ta", "Ta", "Ta", "Ta", "Ta", "Ta", "Ta", "Ta", "Ta", "Ta", "Ta", "Ta", "Ta", "Ta", "Ta", "Ta", "Ta", "Ta", "Ta", "Ta", "Ta", "Ta", "Ta", "Ta", "Ta", "Ta", "Ta", "Ta", "Ta", "Ta", "Ta", "Ta", "Ta", "Ta", "Ta", "Ta", "Ta", "Ta", "Ta", "Ta", "Ta", "Ta", "Ta", "Ta", "Ta", "Ta", "Ta", "Ta", "Ta", "Ta", "Ta", "Ta", "Ta", "Ta", "Ta", "Ta", "Ta", "Ta", "Ta", "Ta", "Ta", "Ta", "Ta", "Ta", "Ta", "Ta", "Ta", "Ta", "Ta", "Ta", "Ta", "Ta", "Ta", "Ta", "Ta", "H"], "cell": [[9.348517, 0.0, 0.0], [0.0, 5.481054, 0.0], [0.0, 0.0, 28.438871]], "positions": [[5.867076, 3.263313, 21.996011], [8.200421, 1.672969, 22.165577], [5.896663, 0.276608, 23.24362], [8.207149, 4.198281, 23.798046], [5.892195, 2.730044, 24.622376], [8.214328, 1.238007, 25.265512], [5.915845, 5.245054, 25.994227], [8.210205, 3.755767, 26.712941], [5.86068, 2.251997, 27.395794], [8.192785, 0.768543, 28.119952], [1.185986, 4.743841, 0.36959], [3.521002, 3.252227, 1.088291], [1.181013, 1.759283, 1.788657], [3.52257, 0.269293, 2.474503], [1.185463, 4.274464, 3.228926], [3.525481, 2.762681, 3.836684], [1.188566, 1.316038, 4.695057], [3.528607, 5.23943, 5.186779], [1.190146, 3.83695, 6.345725], [3.527815, 2.252295, 6.461772], [5.854036, 0.552302, 20.641477], [3.514235, 4.440664, 20.567973], [5.845955, 3.051545, 19.384282], [3.509951, 1.484303, 18.898251], [5.846042, 0.039584, 18.026562], [3.507539, 4.002616, 17.433187], [5.844523, 2.527929, 16.678104], [3.507326, 1.032809, 15.986509], [5.845245, 5.011636, 15.281279], [3.507861, 3.526335, 14.575561], [5.846467, 2.01901, 13.883678], [3.509501, 0.535471, 13.174931], [5.848561, 4.511886, 12.474352], [3.511987, 3.022741, 11.776411], [5.851173, 1.542123, 11.032826], [3.514703, 5.512279, 10.419171], [5.854069, 4.061362, 9.565116], [3.518217, 2.504532, 9.06779], [5.860165, 1.099308, 7.915262], [3.523836, 4.995581, 7.795851], [1.182346, 3.262938, 21.990834], [3.525734, 1.66954, 22.12843], [1.19352, 0.273048, 23.270727], [3.526534, 4.177538, 23.706989], [1.182468, 2.761595, 24.627596], [3.507642, 1.306036, 25.249081], [1.173721, 5.247063, 25.996158], [3.499164, 3.736316, 26.742626], [1.181631, 2.242226, 27.408561], [3.522668, 0.777601, 28.124181], [5.86084, 4.740608, 0.368448], [8.19702, 3.263806, 1.083574], [5.863213, 1.757397, 1.77687], [8.197892, 0.269651, 2.480551], [5.862338, 4.274364, 3.223941], [8.197812, 2.762492, 3.836199], [5.863008, 1.316619, 4.691336], [8.20097, 5.239983, 5.189265], [5.864009, 3.837119, 6.341523], [8.200892, 2.252733, 6.462671], [1.174516, 0.548113, 20.656295], [8.189069, 4.452307, 20.585901], [1.173566, 3.047927, 19.384511], [8.184504, 1.490035, 18.908722], [1.169679, 0.039999, 18.03392], [8.183561, 4.002652, 17.434962], [1.169593, 2.526483, 16.67997], [8.181855, 1.032796, 15.989035], [1.170037, 5.011594, 15.28364], [8.182715, 3.526167, 14.576697], [1.17173, 2.018735, 13.884715], [8.184354, 0.53518, 13.175439], [1.174068, 4.511814, 12.475309], [8.186418, 3.022487, 11.776877], [1.176983, 1.541928, 11.033273], [8.188988, 5.512114, 10.419912], [1.179855, 4.061868, 9.56618], [8.193183, 2.503999, 9.068442], [1.185811, 1.099397, 7.916232], [8.197642, 4.994843, 7.797165], [4.105537, 4.953566, 25.356772]]}, "relaxed_by_dft_angstrom": {"symbols": ["Ta", "Ta", "Ta", "Ta", "Ta", "Ta", "Ta", "Ta", "Ta", "Ta", "Ta", "Ta", "Ta", "Ta", "Ta", "Ta", "Ta", "Ta", "Ta", "Ta", "Ta", "Ta", "Ta", "Ta", "Ta", "Ta", "Ta", "Ta", "Ta", "Ta", "Ta", "Ta", "Ta", "Ta", "Ta", "Ta", "Ta", "Ta", "Ta", "Ta", "Ta", "Ta", "Ta", "Ta", "Ta", "Ta", "Ta", "Ta", "Ta", "Ta", "Ta", "Ta", "Ta", "Ta", "Ta", "Ta", "Ta", "Ta", "Ta", "Ta", "Ta", "Ta", "Ta", "Ta", "Ta", "Ta", "Ta", "Ta", "Ta", "Ta", "Ta", "Ta", "Ta", "Ta", "Ta", "Ta", "Ta", "Ta", "Ta", "Ta", "H"], "cell": [[9.348517, 0.0, 0.0], [0.0, 5.481054, 0.0], [0.0, 0.0, 28.438871]], "positions": [[5.877965, 3.269299, 21.994375], [8.203045, 1.679177, 22.148041], [5.897676, 0.284957, 23.252593], [8.208183, 4.203579, 23.78689], [5.882768, 2.746046, 24.619515], [8.210783, 1.240622, 25.25933], [5.911186, 5.251759, 26.001669], [8.207069, 3.756942, 26.702581], [5.86427, 2.248961, 27.405155], [8.196882, 0.770842, 28.114623], [1.185575, 4.746639, 0.373806], [3.523066, 3.257572, 1.092872], [1.185015, 1.761244, 1.789311], [3.52536, 0.270463, 2.477989], [1.185549, 4.275052, 3.225452], [3.525821, 2.762381, 3.835832], [1.184423, 1.313454, 4.694397], [3.523773, 5.237819, 5.188744], [1.183214, 3.834393, 6.345061], [3.52079, 2.248662, 6.459323], [5.857725, 0.543878, 20.650945], [3.514772, 4.433133, 20.544181], [5.845169, 3.039849, 19.387344], [3.512082, 1.47878, 18.897154], [5.848772, 0.029816, 18.034997], [3.511043, 3.998607, 17.42706], [5.84908, 2.520164, 16.67906], [3.51087, 1.030277, 15.984909], [5.848777, 5.008305, 15.283153], [3.511726, 3.525242, 14.574867], [5.849437, 2.018728, 13.882926], [3.512153, 0.535353, 13.174461], [5.849492, 4.513262, 12.472882], [3.512717, 3.022852, 11.775606], [5.850358, 1.54363, 11.031794], [3.513612, 5.512804, 10.419521], [5.851292, 4.06171, 9.565461], [3.51348, 2.504078, 9.065712], [5.8543, 1.097763, 7.916633], [3.51707, 4.994089, 7.795285], [1.179187, 3.272974, 21.992367], [3.52815, 1.69522, 22.127925], [1.192249, 0.284477, 23.277887], [3.523576, 4.197944, 23.717821], [1.183088, 2.768012, 24.628778], [3.510129, 1.307156, 25.249022], [1.173455, 5.254206, 26.00236], [3.505065, 3.723792, 26.745457], [1.18001, 2.249799, 27.412831], [3.518232, 0.779059, 28.130489], [5.864997, 4.746491, 0.369246], [8.19854, 3.264195, 1.079912], [5.863274, 1.759664, 1.781293], [8.199375, 0.271447, 2.48075], [5.863255, 4.273012, 3.222848], [8.198097, 2.762043, 3.837021], [5.861584, 1.313592, 4.691685], [8.196785, 5.237711, 5.189251], [5.857421, 3.835106, 6.341371], [8.194055, 2.249884, 6.461204], [1.178024, 0.540883, 20.667222], [8.193749, 4.438601, 20.551714], [1.176692, 3.034239, 19.388248], [8.187577, 1.479882, 18.898508], [1.174184, 0.029883, 18.041113], [8.187406, 3.996841, 17.428716], [1.174272, 2.519221, 16.681403], [8.186117, 1.030069, 15.986533], [1.175129, 5.007887, 15.284403], [8.186579, 3.524917, 14.575507], [1.175162, 2.018507, 13.883608], [8.187118, 0.534978, 13.174958], [1.175661, 4.512956, 12.473686], [8.187381, 3.022126, 11.776503], [1.176425, 1.543533, 11.03173], [8.186858, 5.512761, 10.42052], [1.177338, 4.062417, 9.566359], [8.188824, 2.504644, 9.067333], [1.179842, 1.098299, 7.918303], [8.190823, 4.993261, 7.796298], [4.090447, 4.959907, 25.388443]]}}, {"cell": "clean Σ5(310) tilt boundary", "k_mesh": [3, 3, 2], "energy_eV": -1073966.1591123475, "stress_GPa": [[4.445, -0.6152, -0.0], [-0.6152, 2.4712, -0.0], [-0.0, -0.0, -0.3537]], "total_site_moment_bohr_magnetons": 0.0, "start_made_by": "relaxation in the learned potential PET-OMat", "start_angstrom": {"symbols": ["Ta", "Ta", "Ta", "Ta", "Ta", "Ta", "Ta", "Ta", "Ta", "Ta", "Ta", "Ta", "Ta", "Ta", "Ta", "Ta", "Ta", "Ta", "Ta", "Ta", "Ta", "Ta", "Ta", "Ta", "Ta", "Ta", "Ta", "Ta", "Ta", "Ta", "Ta", "Ta", "Ta", "Ta", "Ta", "Ta", "Ta", "Ta", "Ta", "Ta", "Ta", "Ta", "Ta", "Ta", "Ta", "Ta", "Ta", "Ta", "Ta", "Ta", "Ta", "Ta", "Ta", "Ta", "Ta", "Ta", "Ta", "Ta", "Ta", "Ta", "Ta", "Ta", "Ta", "Ta", "Ta", "Ta", "Ta", "Ta", "Ta", "Ta", "Ta", "Ta", "Ta", "Ta", "Ta", "Ta", "Ta", "Ta", "Ta", "Ta", "Ta", "Ta", "Ta", "Ta", "Ta", "Ta", "Ta", "Ta", "Ta", "Ta", "Ta", "Ta", "Ta", "Ta", "Ta", "Ta", "Ta", "Ta", "Ta", "Ta", "Ta", "Ta", "Ta", "Ta", "Ta", "Ta", "Ta", "Ta"], "cell": [[9.9156, 0.0, 0.0], [0.0, 10.45196, 0.0], [0.0, 0.0, 19.384134]], "positions": [[1.905677, 3.169323, 15.113275], [3.270764, 1.072866, 16.340495], [3.306898, 4.195458, 17.277204], [1.675744, 2.128927, 18.342843], [9.922451, 0.007897, 19.390489], [3.295758, 3.112848, 1.054], [1.664604, 1.046316, 2.11964], [1.700738, 4.168909, 3.056348], [3.065825, 2.072451, 4.283569], [1.079377, 0.556333, 13.975636], [4.097064, 3.685856, 12.748415], [2.480598, 1.582468, 11.811707], [2.502044, 4.741917, 10.746067], [0.833151, 2.620887, 9.698422], [2.469458, 0.499858, 8.650776], [2.490904, 3.659306, 7.585136], [0.874438, 1.555919, 6.648428], [3.892125, 4.685441, 5.421208], [3.558277, 8.395303, 15.113275], [4.923364, 6.298846, 16.340495], [4.959498, 9.421438, 17.277204], [3.328344, 7.354907, 18.342843], [1.659451, 5.233877, 19.390489], [4.948358, 8.338828, 1.054], [3.317204, 6.272296, 2.11964], [3.353338, 9.394889, 3.056348], [4.718425, 7.298431, 4.283569], [2.731977, 5.782313, 13.975636], [5.749664, 8.911836, 12.748415], [4.133198, 6.808448, 11.811707], [4.154644, 9.967897, 10.746067], [2.485751, 7.846867, 9.698422], [4.122058, 5.725838, 8.650776], [4.143504, 8.885286, 7.585136], [2.527038, 6.781899, 6.648428], [5.544725, 9.911421, 5.421208], [5.210877, 3.169323, 15.113275], [6.575964, 1.072866, 16.340495], [6.612098, 4.195458, 17.277204], [4.980944, 2.128927, 18.342843], [3.312051, 0.007897, 19.390489], [6.600958, 3.112848, 1.054], [4.969804, 1.046316, 2.11964], [5.005938, 4.168909, 3.056348], [6.371025, 2.072451, 4.283569], [4.384577, 0.556333, 13.975636], [7.402264, 3.685856, 12.748415], [5.785798, 1.582468, 11.811707], [5.807244, 4.741917, 10.746067], [4.138351, 2.620887, 9.698422], [5.774658, 0.499858, 8.650776], [5.796104, 3.659306, 7.585136], [4.179638, 1.555919, 6.648428], [7.197325, 4.685441, 5.421208], [6.863477, 8.395303, 15.113275], [8.228564, 6.298846, 16.340495], [8.264698, 9.421438, 17.277204], [6.633544, 7.354907, 18.342843], [4.964651, 5.233877, 19.390489], [8.253558, 8.338828, 1.054], [6.622404, 6.272296, 2.11964], [6.658538, 9.394889, 3.056348], [8.023625, 7.298431, 4.283569], [6.037177, 5.782313, 13.975636], [9.054864, 8.911836, 12.748415], [7.438398, 6.808448, 11.811707], [7.459844, 9.967897, 10.746067], [5.790951, 7.846867, 9.698422], [7.427258, 5.725838, 8.650776], [7.448704, 8.885286, 7.585136], [5.832238, 6.781899, 6.648428], [8.849925, 9.911421, 5.421208], [8.516077, 3.169323, 15.113275], [9.881164, 1.072866, 16.340495], [9.917298, 4.195458, 17.277204], [8.286144, 2.128927, 18.342843], [6.617251, 0.007897, 19.390489], [9.906158, 3.112848, 1.054], [8.275004, 1.046316, 2.11964], [8.311138, 4.168909, 3.056348], [9.676225, 2.072451, 4.283569], [7.689777, 0.556333, 13.975636], [0.791864, 3.685856, 12.748415], [9.090998, 1.582468, 11.811707], [9.112444, 4.741917, 10.746067], [7.443551, 2.620887, 9.698422], [9.079858, 0.499858, 8.650776], [9.101304, 3.659306, 7.585136], [7.484838, 1.555919, 6.648428], [0.586925, 4.685441, 5.421208], [0.253077, 8.395303, 15.113275], [1.618164, 6.298846, 16.340495], [1.654298, 9.421438, 17.277204], [0.023144, 7.354907, 18.342843], [8.269851, 5.233877, 19.390489], [1.643158, 8.338828, 1.054], [9.927604, 6.272296, 2.11964], [0.048138, 9.394889, 3.056348], [1.413225, 7.298431, 4.283569], [9.342377, 5.782313, 13.975636], [2.444464, 8.911836, 12.748415], [0.827998, 6.808448, 11.811707], [0.849444, 9.967897, 10.746067], [9.096151, 7.846867, 9.698422], [0.816858, 5.725838, 8.650776], [0.838304, 8.885286, 7.585136], [9.137438, 6.781899, 6.648428], [2.239525, 9.911421, 5.421208]]}, "relaxed_by_dft_angstrom": {"symbols": ["Ta", "Ta", "Ta", "Ta", "Ta", "Ta", "Ta", "Ta", "Ta", "Ta", "Ta", "Ta", "Ta", "Ta", "Ta", "Ta", "Ta", "Ta", "Ta", "Ta", "Ta", "Ta", "Ta", "Ta", "Ta", "Ta", "Ta", "Ta", "Ta", "Ta", "Ta", "Ta", "Ta", "Ta", "Ta", "Ta", "Ta", "Ta", "Ta", "Ta", "Ta", "Ta", "Ta", "Ta", "Ta", "Ta", "Ta", "Ta", "Ta", "Ta", "Ta", "Ta", "Ta", "Ta", "Ta", "Ta", "Ta", "Ta", "Ta", "Ta", "Ta", "Ta", "Ta", "Ta", "Ta", "Ta", "Ta", "Ta", "Ta", "Ta", "Ta", "Ta", "Ta", "Ta", "Ta", "Ta", "Ta", "Ta", "Ta", "Ta", "Ta", "Ta", "Ta", "Ta", "Ta", "Ta", "Ta", "Ta", "Ta", "Ta", "Ta", "Ta", "Ta", "Ta", "Ta", "Ta", "Ta", "Ta", "Ta", "Ta", "Ta", "Ta", "Ta", "Ta", "Ta", "Ta", "Ta", "Ta"], "cell": [[9.9156, 0.0, 0.0], [0.0, 10.45196, 0.0], [0.0, 0.0, 19.384134]], "positions": [[1.894236, 3.07881, 15.076923], [3.283706, 1.064273, 16.367725], [3.313852, 4.16955, 17.258926], [1.668382, 2.124021, 18.364263], [9.922451, 0.007897, 19.390489], [3.30312, 3.117753, 1.03258], [1.65765, 1.072225, 2.137918], [1.687796, 4.177501, 3.029118], [3.077266, 2.162964, 4.31992], [1.067936, 0.46582, 14.011987], [4.110006, 3.677263, 12.721185], [2.487552, 1.55656, 11.829985], [2.494682, 4.737011, 10.724647], [0.833151, 2.620887, 9.698422], [2.47682, 0.504763, 8.672196], [2.48395, 3.685215, 7.566859], [0.861496, 1.564511, 6.675658], [3.903566, 4.775954, 5.384856], [3.546836, 8.30479, 15.076923], [4.936306, 6.290253, 16.367725], [4.966452, 9.39553, 17.258926], [3.320982, 7.350001, 18.364263], [1.659451, 5.233877, 19.390489], [4.95572, 8.343733, 1.03258], [3.31025, 6.298205, 2.137918], [3.340396, 9.403481, 3.029118], [4.729866, 7.388944, 4.31992], [2.720536, 5.6918, 14.011987], [5.762606, 8.903243, 12.721185], [4.140152, 6.78254, 11.829985], [4.147282, 9.962991, 10.724647], [2.485751, 7.846867, 9.698422], [4.12942, 5.730743, 8.672196], [4.13655, 8.911195, 7.566859], [2.514096, 6.790491, 6.675658], [5.556166, 10.001934, 5.384856], [5.199436, 3.07881, 15.076923], [6.588906, 1.064273, 16.367725], [6.619052, 4.16955, 17.258926], [4.973582, 2.124021, 18.364263], [3.312051, 0.007897, 19.390489], [6.60832, 3.117753, 1.03258], [4.96285, 1.072225, 2.137918], [4.992996, 4.177501, 3.029118], [6.382466, 2.162964, 4.31992], [4.373136, 0.46582, 14.011987], [7.415206, 3.677263, 12.721185], [5.792752, 1.55656, 11.829985], [5.799882, 4.737011, 10.724647], [4.138351, 2.620887, 9.698422], [5.78202, 0.504763, 8.672196], [5.78915, 3.685215, 7.566859], [4.166696, 1.564511, 6.675658], [7.208766, 4.775954, 5.384856], [6.852036, 8.30479, 15.076923], [8.241506, 6.290253, 16.367725], [8.271652, 9.39553, 17.258926], [6.626182, 7.350001, 18.364263], [4.964651, 5.233877, 19.390489], [8.26092, 8.343733, 1.03258], [6.61545, 6.298205, 2.137918], [6.645596, 9.403481, 3.029118], [8.035066, 7.388944, 4.31992], [6.025736, 5.6918, 14.011987], [9.067806, 8.903243, 12.721185], [7.445352, 6.78254, 11.829985], [7.452482, 9.962991, 10.724647], [5.790951, 7.846867, 9.698422], [7.43462, 5.730743, 8.672196], [7.44175, 8.911195, 7.566859], [5.819296, 6.790491, 6.675658], [8.861366, 10.001934, 5.384856], [8.504636, 3.07881, 15.076923], [9.894106, 1.064273, 16.367725], [9.924252, 4.16955, 17.258926], [8.278782, 2.124021, 18.364263], [6.617251, 0.007897, 19.390489], [9.91352, 3.117753, 1.03258], [8.26805, 1.072225, 2.137918], [8.298196, 4.177501, 3.029118], [9.687666, 2.162964, 4.31992], [7.678336, 0.46582, 14.011987], [0.804806, 3.677263, 12.721185], [9.097952, 1.55656, 11.829985], [9.105082, 4.737011, 10.724647], [7.443551, 2.620887, 9.698422], [9.08722, 0.504763, 8.672196], [9.09435, 3.685215, 7.566859], [7.471896, 1.564511, 6.675658], [0.598366, 4.775954, 5.384856], [0.241636, 8.30479, 15.076923], [1.631106, 6.290253, 16.367725], [1.661252, 9.39553, 17.258926], [0.015782, 7.350001, 18.364263], [8.269851, 5.233877, 19.390489], [1.65052, 8.343733, 1.03258], [9.92065, 6.298205, 2.137918], [0.035196, 9.403481, 3.029118], [1.424666, 7.388944, 4.31992], [9.330936, 5.6918, 14.011987], [2.457406, 8.903243, 12.721185], [0.834952, 6.78254, 11.829985], [0.842082, 9.962991, 10.724647], [9.096151, 7.846867, 9.698422], [0.82422, 5.730743, 8.672196], [0.83135, 8.911195, 7.566859], [9.124496, 6.790491, 6.675658], [2.250966, 10.001934, 5.384856]]}}, {"cell": "Σ5(310) tilt boundary with one H", "site": "interstitial, with like sites only 2.75 Å apart, 4 neighbours at 2.02–2.13 Å and the next at 2.64", "energy_from_the_grain_eV": -0.096, "k_mesh": [3, 3, 2], "energy_eV": -1073982.6721448926, "stress_GPa": [[4.0526, -0.6164, 0.0364], [-0.6164, 2.1477, 0.0178], [0.0364, 0.0178, -0.5517]], "total_site_moment_bohr_magnetons": 0.0, "start_made_by": "relaxation in the learned potential PET-OMat", "start_angstrom": {"symbols": ["Ta", "Ta", "Ta", "Ta", "Ta", "Ta", "Ta", "Ta", "Ta", "Ta", "Ta", "Ta", "Ta", "Ta", "Ta", "Ta", "Ta", "Ta", "Ta", "Ta", "Ta", "Ta", "Ta", "Ta", "Ta", "Ta", "Ta", "Ta", "Ta", "Ta", "Ta", "Ta", "Ta", "Ta", "Ta", "Ta", "Ta", "Ta", "Ta", "Ta", "Ta", "Ta", "Ta", "Ta", "Ta", "Ta", "Ta", "Ta", "Ta", "Ta", "Ta", "Ta", "Ta", "Ta", "Ta", "Ta", "Ta", "Ta", "Ta", "Ta", "Ta", "Ta", "Ta", "Ta", "Ta", "Ta", "Ta", "Ta", "Ta", "Ta", "Ta", "Ta", "Ta", "Ta", "Ta", "Ta", "Ta", "Ta", "Ta", "Ta", "Ta", "Ta", "Ta", "Ta", "Ta", "Ta", "Ta", "Ta", "Ta", "Ta", "Ta", "Ta", "Ta", "Ta", "Ta", "Ta", "Ta", "Ta", "Ta", "Ta", "Ta", "Ta", "Ta", "Ta", "Ta", "Ta", "Ta", "Ta", "H"], "cell": [[9.9156, 0.0, 0.0], [0.0, 10.45196, 0.0], [0.0, 0.0, 19.384134]], "positions": [[1.898195, 3.081315, 15.079022], [3.286309, 1.069507, 16.372198], [3.317861, 4.177765, 17.253246], [1.671004, 2.130318, 18.366306], [9.922444, 0.014105, 19.399383], [3.305411, 3.124176, 1.019828], [1.648395, 1.079484, 2.145376], [1.687522, 4.18664, 3.012656], [3.016106, 2.173442, 4.351716], [1.067908, 0.469904, 14.017847], [4.108541, 3.674968, 12.728745], [2.486363, 1.554399, 11.838452], [2.494001, 4.733175, 10.734988], [0.830755, 2.61691, 9.709887], [2.473726, 0.498342, 8.679812], [2.487252, 3.668784, 7.582278], [0.858873, 1.546344, 6.671227], [3.827822, 4.809143, 5.372689], [3.54511, 8.311522, 15.083774], [4.941805, 6.299749, 16.366362], [4.969757, 9.403046, 17.260712], [3.324063, 7.359867, 18.361542], [1.662691, 5.241049, 19.380717], [4.958386, 8.353016, 1.026394], [3.325951, 6.297916, 2.11997], [3.33624, 9.41747, 3.025796], [4.70261, 7.408575, 4.328116], [2.725465, 5.693671, 14.019545], [5.761884, 8.900464, 12.732317], [4.14193, 6.779016, 11.840324], [4.146415, 9.957348, 10.73806], [2.485266, 7.840886, 9.712582], [4.135772, 5.724824, 8.685254], [4.148615, 8.90038, 7.588432], [2.503562, 6.807691, 6.70597], [5.57159, 9.984693, 5.403583], [5.202688, 3.081648, 15.078712], [6.592176, 1.070348, 16.371261], [6.623122, 4.177425, 17.25442], [4.976611, 2.131602, 18.36381], [3.313643, 0.015744, 19.397734], [6.612234, 3.126143, 1.02392], [4.953532, 1.088792, 2.145894], [4.993506, 4.18929, 3.00762], [6.426466, 2.130742, 4.313497], [4.370271, 0.469121, 14.017619], [7.414362, 3.675503, 12.726924], [5.793689, 1.552542, 11.841372], [5.798745, 4.733021, 10.732445], [4.138444, 2.616652, 9.710264], [5.777074, 0.497016, 8.68971], [5.773277, 3.676745, 7.587628], [4.153662, 1.539099, 6.689017], [7.30044, 4.784393, 5.413697], [6.857447, 8.308938, 15.082895], [8.246982, 6.298362, 16.371129], [8.273884, 9.403782, 17.264272], [6.629737, 7.360726, 18.364152], [4.968947, 5.241963, 19.38281], [8.267432, 8.353889, 1.040611], [6.616995, 6.311806, 2.13924], [6.633028, 9.415693, 3.026991], [8.0136, 7.421182, 4.337532], [6.032055, 5.692821, 14.018227], [9.067005, 8.900652, 12.729278], [7.446317, 6.780474, 11.837129], [7.45088, 9.957316, 10.736955], [5.792559, 7.839621, 9.712464], [7.435222, 5.726469, 8.671884], [7.443849, 8.897487, 7.57827], [5.822026, 6.777969, 6.669723], [8.802, 10.044097, 5.380468], [8.508519, 3.083068, 15.078652], [9.896964, 1.06976, 16.371818], [9.928347, 4.176856, 17.256073], [8.280484, 2.130701, 18.364645], [6.617766, 0.015015, 19.39412], [9.915985, 3.125209, 1.022507], [8.273485, 1.070211, 2.144642], [8.315708, 4.195726, 3.00051], [9.64311, 2.200178, 4.341677], [7.682069, 0.467618, 14.019503], [0.803714, 3.676409, 12.729037], [9.097679, 1.554308, 11.837768], [9.103577, 4.735151, 10.73367], [7.437912, 2.619586, 9.708499], [9.088155, 0.50033, 8.686242], [9.107572, 3.680785, 7.579318], [7.462098, 1.575047, 6.70621], [0.640744, 4.759951, 5.4022], [0.240045, 8.314068, 15.085001], [1.63455, 6.299502, 16.368289], [1.662952, 9.403628, 17.264755], [0.019155, 7.360427, 18.367143], [8.273367, 5.244998, 19.387458], [1.646796, 8.351323, 1.04041], [9.922238, 6.315189, 2.136211], [0.042464, 9.396244, 3.060011], [1.490137, 7.355544, 4.303446], [9.331665, 5.697139, 14.017435], [2.455582, 8.900914, 12.72914], [0.836261, 6.779766, 11.837897], [0.841032, 9.959605, 10.733772], [9.093885, 7.843734, 9.70697], [0.818035, 5.726908, 8.686894], [0.81799, 8.918037, 7.576436], [9.143305, 6.791691, 6.672941], [2.288582, 9.970696, 5.408974], [5.597107, 3.793923, 4.895431]]}, "relaxed_by_dft_angstrom": {"symbols": ["Ta", "Ta", "Ta", "Ta", "Ta", "Ta", "Ta", "Ta", "Ta", "Ta", "Ta", "Ta", "Ta", "Ta", "Ta", "Ta", "Ta", "Ta", "Ta", "Ta", "Ta", "Ta", "Ta", "Ta", "Ta", "Ta", "Ta", "Ta", "Ta", "Ta", "Ta", "Ta", "Ta", "Ta", "Ta", "Ta", "Ta", "Ta", "Ta", "Ta", "Ta", "Ta", "Ta", "Ta", "Ta", "Ta", "Ta", "Ta", "Ta", "Ta", "Ta", "Ta", "Ta", "Ta", "Ta", "Ta", "Ta", "Ta", "Ta", "Ta", "Ta", "Ta", "Ta", "Ta", "Ta", "Ta", "Ta", "Ta", "Ta", "Ta", "Ta", "Ta", "Ta", "Ta", "Ta", "Ta", "Ta", "Ta", "Ta", "Ta", "Ta", "Ta", "Ta", "Ta", "Ta", "Ta", "Ta", "Ta", "Ta", "Ta", "Ta", "Ta", "Ta", "Ta", "Ta", "Ta", "Ta", "Ta", "Ta", "Ta", "Ta", "Ta", "Ta", "Ta", "Ta", "Ta", "Ta", "Ta", "H"], "cell": [[9.9156, 0.0, 0.0], [0.0, 10.45196, 0.0], [0.0, 0.0, 19.384134]], "positions": [[1.959398, 3.042641, 15.064515], [3.303667, 1.04689, 16.388473], [3.337148, 4.173717, 17.250307], [1.668413, 2.128756, 18.355569], [9.929891, 0.014059, 19.396327], [3.314612, 3.119166, 1.03347], [1.642598, 1.077868, 2.152419], [1.689172, 4.196193, 3.017084], [3.012847, 2.176522, 4.349615], [1.15189, 0.423883, 14.021411], [4.097438, 3.686955, 12.749717], [2.468934, 1.576007, 11.824887], [2.487259, 4.739251, 10.7457], [0.826583, 2.614692, 9.711941], [2.460679, 0.496854, 8.674517], [2.477597, 3.664265, 7.584562], [0.861261, 1.538612, 6.65486], [3.771972, 4.848083, 5.370923], [3.447183, 8.36029, 15.108144], [4.922592, 6.312794, 16.325832], [4.984425, 9.386349, 17.251289], [3.342053, 7.360342, 18.352284], [1.675244, 5.23384, 19.375324], [4.975253, 8.349623, 1.021049], [3.354772, 6.275669, 2.102684], [3.340032, 9.422578, 3.002412], [4.671575, 7.417707, 4.317135], [2.655613, 5.711905, 14.009948], [5.739922, 8.908842, 12.758124], [4.156992, 6.765698, 11.857029], [4.14882, 9.961214, 10.739103], [2.483082, 7.841637, 9.709373], [4.135464, 5.730235, 8.680007], [4.158212, 8.898827, 7.59509], [2.484555, 6.830089, 6.723491], [5.577557, 9.982201, 5.415799], [5.236335, 3.067247, 15.083846], [6.598407, 1.062306, 16.395733], [6.600187, 4.193825, 17.27574], [4.980301, 2.129776, 18.377491], [3.317413, 0.016592, 19.401345], [6.609364, 3.126144, 1.035925], [4.969099, 1.087936, 2.143798], [5.011629, 4.181711, 3.047258], [6.484875, 2.106607, 4.285965], [4.301887, 0.509943, 13.986706], [7.424611, 3.654715, 12.696099], [5.767364, 1.562325, 11.830692], [5.785133, 4.736135, 10.72664], [4.125593, 2.622572, 9.705924], [5.768554, 0.500589, 8.695642], [5.758192, 3.687457, 7.585422], [4.148165, 1.536361, 6.696793], [7.338189, 4.747024, 5.42146], [6.922389, 8.271294, 15.068104], [8.264031, 6.276449, 16.388039], [8.292571, 9.40141, 17.260859], [6.629754, 7.360893, 18.358405], [4.978574, 5.241498, 19.387034], [8.281536, 8.354008, 1.051826], [6.622679, 6.311073, 2.146481], [6.640581, 9.420066, 3.034633], [8.042738, 7.410368, 4.323679], [6.115817, 5.649585, 14.023024], [9.057403, 8.911077, 12.749114], [7.427559, 6.803052, 11.823018], [7.443364, 9.963766, 10.749793], [5.786853, 7.840425, 9.711676], [7.422616, 5.726752, 8.662616], [7.434502, 8.899631, 7.586353], [5.833924, 6.792098, 6.652413], [8.742043, 10.063874, 5.377483], [8.408363, 3.133479, 15.104171], [9.876929, 1.083413, 16.328231], [9.941498, 4.159601, 17.245737], [8.295958, 2.131787, 18.354685], [6.631287, 0.008815, 19.390199], [9.926184, 3.122408, 1.014361], [8.299528, 1.052927, 2.12631], [8.324032, 4.198857, 2.986692], [9.630271, 2.186825, 4.326311], [7.617527, 0.486945, 14.011242], [0.782034, 3.684138, 12.75322], [9.112456, 1.54184, 11.855787], [9.106898, 4.740199, 10.732446], [7.435233, 2.620112, 9.709264], [9.083793, 0.501192, 8.68254], [9.11985, 3.671852, 7.59272], [7.440654, 1.594629, 6.718819], [0.639911, 4.744446, 5.413103], [0.273311, 8.297551, 15.088537], [1.643228, 6.292189, 16.395125], [1.64113, 9.419932, 17.281311], [0.024699, 7.359098, 18.379811], [8.276196, 5.245547, 19.391611], [1.648672, 8.347496, 1.046086], [9.934506, 6.314288, 2.133461], [0.070308, 9.392927, 3.092868], [1.573598, 7.304763, 4.270039], [9.261378, 5.737453, 13.98444], [2.466941, 8.877849, 12.698616], [0.811155, 6.788822, 11.825817], [0.826887, 9.961427, 10.728735], [9.083099, 7.849928, 9.700536], [0.81265, 5.727342, 8.686278], [0.797116, 8.930777, 7.561873], [9.134305, 6.792276, 6.67999], [2.322356, 9.954659, 5.400533], [5.595669, 3.839601, 4.951438]]}}, {"cell": "Σ5(310) tilt boundary with one H", "site": "interstitial, 4 neighbours at 1.97–2.03 Å and the next at 3.10", "energy_from_the_grain_eV": -0.09, "k_mesh": [3, 3, 2], "energy_eV": -1073982.6655006323, "stress_GPa": [[3.8965, -0.5245, 0.0612], [-0.5245, 2.0681, 0.0518], [0.0612, 0.0518, -0.6022]], "total_site_moment_bohr_magnetons": 0.0, "start_made_by": "relaxation in the learned potential PET-OMat", "start_angstrom": {"symbols": ["Ta", "Ta", "Ta", "Ta", "Ta", "Ta", "Ta", "Ta", "Ta", "Ta", "Ta", "Ta", "Ta", "Ta", "Ta", "Ta", "Ta", "Ta", "Ta", "Ta", "Ta", "Ta", "Ta", "Ta", "Ta", "Ta", "Ta", "Ta", "Ta", "Ta", "Ta", "Ta", "Ta", "Ta", "Ta", "Ta", "Ta", "Ta", "Ta", "Ta", "Ta", "Ta", "Ta", "Ta", "Ta", "Ta", "Ta", "Ta", "Ta", "Ta", "Ta", "Ta", "Ta", "Ta", "Ta", "Ta", "Ta", "Ta", "Ta", "Ta", "Ta", "Ta", "Ta", "Ta", "Ta", "Ta", "Ta", "Ta", "Ta", "Ta", "Ta", "Ta", "Ta", "Ta", "Ta", "Ta", "Ta", "Ta", "Ta", "Ta", "Ta", "Ta", "Ta", "Ta", "Ta", "Ta", "Ta", "Ta", "Ta", "Ta", "Ta", "Ta", "Ta", "Ta", "Ta", "Ta", "Ta", "Ta", "Ta", "Ta", "Ta", "Ta", "Ta", "Ta", "Ta", "Ta", "Ta", "Ta", "H"], "cell": [[9.9156, 0.0, 0.0], [0.0, 10.45196, 0.0], [0.0, 0.0, 19.384134]], "positions": [[1.898828, 3.082764, 15.076067], [3.28701, 1.073491, 16.368245], [3.31698, 4.180034, 17.254658], [1.671092, 2.137636, 18.362456], [9.92411, 0.013925, 19.384993], [3.306677, 3.143245, 1.022762], [1.656864, 1.085177, 2.127148], [1.67853, 4.221042, 2.998537], [2.895593, 2.25818, 4.407527], [1.072398, 0.466451, 14.017423], [4.108523, 3.673836, 12.724637], [2.488308, 1.553276, 11.835228], [2.494099, 4.729487, 10.729553], [0.835351, 2.615683, 9.713301], [2.487959, 0.499551, 8.675553], [2.500751, 3.660059, 7.565106], [0.848481, 1.552324, 6.701694], [3.786704, 4.895916, 5.358805], [3.541504, 8.313008, 15.080397], [4.939157, 6.298688, 16.362278], [4.968451, 9.401555, 17.252113], [3.32379, 7.357829, 18.36158], [1.662126, 5.244108, 19.384203], [4.950271, 8.361045, 1.021013], [3.333781, 6.307104, 2.13323], [3.334707, 9.436584, 3.027436], [4.7131, 7.436599, 4.320555], [2.724315, 5.693487, 14.017344], [5.760524, 8.898428, 12.730537], [4.142267, 6.774439, 11.834602], [4.146656, 9.955737, 10.735053], [2.485527, 7.841233, 9.706858], [4.133976, 5.725169, 8.680061], [4.146695, 8.908372, 7.582046], [2.49263, 6.820076, 6.713904], [5.67086, 9.938769, 5.447867], [5.199137, 3.085171, 15.078086], [6.589495, 1.073615, 16.366987], [6.618443, 4.179788, 17.257365], [4.975713, 2.134221, 18.366374], [3.307797, 0.017654, 19.385346], [6.606195, 3.129465, 1.03728], [4.941813, 1.080934, 2.115689], [5.010118, 4.192165, 3.080661], [6.600599, 2.064928, 4.276329], [4.368993, 0.471363, 14.01339], [7.412876, 3.672343, 12.722961], [5.792906, 1.551519, 11.835051], [5.798105, 4.729186, 10.726625], [4.136441, 2.617703, 9.70127], [5.767592, 0.493106, 8.689696], [5.761634, 3.691396, 7.55292], [4.178666, 1.530852, 6.660383], [7.259045, 4.740628, 5.39593], [6.857941, 8.304319, 15.078301], [8.244504, 6.295022, 16.3687], [8.272607, 9.403598, 17.255065], [6.625693, 7.355322, 18.361098], [4.966301, 5.24519, 19.39221], [8.267792, 8.349371, 1.030002], [6.61156, 6.315997, 2.139291], [6.632036, 9.432866, 3.007084], [7.977383, 7.443107, 4.345207], [6.032952, 5.689632, 14.015898], [9.066966, 8.8972, 12.729186], [7.444705, 6.776929, 11.834858], [7.451509, 9.952277, 10.740277], [5.79061, 7.83324, 9.712164], [7.434375, 5.719785, 8.669252], [7.460382, 8.881386, 7.586107], [5.824706, 6.769814, 6.664472], [8.798424, 10.055807, 5.371775], [8.503986, 3.084271, 15.07691], [9.897805, 1.074244, 16.366396], [9.925873, 4.177902, 17.253658], [8.277195, 2.135953, 18.359403], [6.618838, 0.007578, 19.371882], [9.912001, 3.130939, 1.014981], [8.301963, 1.061402, 2.112871], [8.303177, 4.196854, 3.015681], [9.680232, 2.179574, 4.338256], [7.683025, 0.464712, 14.019164], [0.804893, 3.67466, 12.726025], [9.099282, 1.550891, 11.84065], [9.103145, 4.731648, 10.731768], [7.439081, 2.616508, 9.709632], [9.094693, 0.493823, 8.703351], [9.0995, 3.683128, 7.585164], [7.46169, 1.566432, 6.742154], [0.652737, 4.745994, 5.405035], [0.24031, 8.310884, 15.08273], [1.633542, 6.297972, 16.368577], [1.661582, 9.404595, 17.257535], [0.017, 7.359019, 18.36558], [8.267409, 5.242727, 19.391611], [1.649985, 8.355045, 1.039165], [9.906158, 6.328485, 2.142233], [0.048874, 9.395084, 3.049766], [1.497624, 7.374617, 4.305222], [9.33053, 5.694494, 14.014827], [2.454976, 8.897519, 12.724348], [0.836099, 6.776242, 11.834066], [0.842574, 9.956501, 10.733776], [9.095182, 7.836997, 9.705886], [0.813334, 5.720942, 8.681876], [0.814393, 8.914971, 7.570713], [9.133285, 6.771242, 6.661193], [2.266125, 10.018888, 5.402463], [4.739582, 2.28038, 3.635615]]}, "relaxed_by_dft_angstrom": {"symbols": ["Ta", "Ta", "Ta", "Ta", "Ta", "Ta", "Ta", "Ta", "Ta", "Ta", "Ta", "Ta", "Ta", "Ta", "Ta", "Ta", "Ta", "Ta", "Ta", "Ta", "Ta", "Ta", "Ta", "Ta", "Ta", "Ta", "Ta", "Ta", "Ta", "Ta", "Ta", "Ta", "Ta", "Ta", "Ta", "Ta", "Ta", "Ta", "Ta", "Ta", "Ta", "Ta", "Ta", "Ta", "Ta", "Ta", "Ta", "Ta", "Ta", "Ta", "Ta", "Ta", "Ta", "Ta", "Ta", "Ta", "Ta", "Ta", "Ta", "Ta", "Ta", "Ta", "Ta", "Ta", "Ta", "Ta", "Ta", "Ta", "Ta", "Ta", "Ta", "Ta", "Ta", "Ta", "Ta", "Ta", "Ta", "Ta", "Ta", "Ta", "Ta", "Ta", "Ta", "Ta", "Ta", "Ta", "Ta", "Ta", "Ta", "Ta", "Ta", "Ta", "Ta", "Ta", "Ta", "Ta", "Ta", "Ta", "Ta", "Ta", "Ta", "Ta", "Ta", "Ta", "Ta", "Ta", "Ta", "Ta", "H"], "cell": [[9.9156, 0.0, 0.0], [0.0, 10.45196, 0.0], [0.0, 0.0, 19.384134]], "positions": [[1.906904, 3.069456, 15.066654], [3.299942, 1.069633, 16.370328], [3.348942, 4.170381, 17.243252], [1.678218, 2.14229, 18.352215], [9.943598, 0.013135, 19.383419], [3.332022, 3.142434, 1.030321], [1.672572, 1.070125, 2.129319], [1.686086, 4.231726, 2.99885], [2.896617, 2.246387, 4.392186], [1.146791, 0.423577, 14.024448], [4.079349, 3.689736, 12.766945], [2.47316, 1.567886, 11.83199], [2.485172, 4.734538, 10.744442], [0.820442, 2.611532, 9.717835], [2.469358, 0.493245, 8.67299], [2.489629, 3.648899, 7.594054], [0.830704, 1.565794, 6.698883], [3.754886, 4.875042, 5.38321], [3.467263, 8.361095, 15.106472], [4.926945, 6.312738, 16.328905], [4.976111, 9.400877, 17.252078], [3.350321, 7.364117, 18.359342], [1.679895, 5.241389, 19.38336], [4.968755, 8.366817, 1.01705], [3.365308, 6.296433, 2.111279], [3.360781, 9.417355, 3.033087], [4.761117, 7.371803, 4.28693], [2.61462, 5.738009, 13.995272], [5.738233, 8.900177, 12.731319], [4.142987, 6.761261, 11.851244], [4.134648, 9.955769, 10.726599], [2.465168, 7.842601, 9.704598], [4.118897, 5.724216, 8.687049], [4.131376, 8.908156, 7.579598], [2.466917, 6.821312, 6.73316], [5.678666, 9.915887, 5.452278], [5.270084, 3.050539, 15.079694], [6.61561, 1.062282, 16.402269], [6.61116, 4.202323, 17.275819], [4.98576, 2.139329, 18.373297], [3.322933, 0.024317, 19.387642], [6.615848, 3.13115, 1.046574], [4.96271, 1.07113, 2.117299], [5.042694, 4.218914, 3.113034], [6.646055, 2.052126, 4.251479], [4.338491, 0.493105, 13.990044], [7.417229, 3.649473, 12.702662], [5.748545, 1.571312, 11.816622], [5.774851, 4.733417, 10.732828], [4.121051, 2.621104, 9.703229], [5.746515, 0.491421, 8.678993], [5.739638, 3.700053, 7.551391], [4.168938, 1.532394, 6.666421], [7.234958, 4.755966, 5.38236], [6.86987, 8.29349, 15.067628], [8.260591, 6.290943, 16.370906], [8.306598, 9.394824, 17.242507], [6.635215, 7.364662, 18.350643], [4.985559, 5.246802, 19.391668], [8.291365, 8.353743, 1.035476], [6.635207, 6.309367, 2.125956], [6.643183, 9.446463, 3.005083], [7.947019, 7.443768, 4.333051], [6.10986, 5.649249, 14.024388], [9.037644, 8.914005, 12.771492], [7.431416, 6.793338, 11.828798], [7.440765, 9.95926, 10.750423], [5.778061, 7.830758, 9.711401], [7.422803, 5.722203, 8.661707], [7.452378, 8.874348, 7.600102], [5.807164, 6.788154, 6.670387], [8.752069, 10.060566, 5.380524], [8.425526, 3.133583, 15.106076], [9.883747, 1.08543, 16.330604], [9.934636, 4.175076, 17.255462], [8.30595, 2.14365, 18.354762], [6.641305, 0.012608, 19.372639], [9.932803, 3.131203, 1.01623], [8.335933, 1.048937, 2.0967], [8.333121, 4.193846, 3.017626], [9.722086, 2.135111, 4.300329], [7.568054, 0.512186, 13.9914], [0.78268, 3.678947, 12.727398], [9.100028, 1.53807, 11.855547], [9.091293, 4.735469, 10.722893], [7.418843, 2.617425, 9.705197], [9.077606, 0.493335, 8.702406], [9.082284, 3.683913, 7.585464], [7.431054, 1.580752, 6.74974], [0.687606, 4.704888, 5.427149], [0.314067, 8.274908, 15.081008], [1.656248, 6.286401, 16.404955], [1.655976, 9.426335, 17.27532], [0.029426, 7.36317, 18.374655], [8.284328, 5.248327, 19.393835], [1.661807, 8.355341, 1.051444], [9.918302, 6.330372, 2.153719], [0.077106, 9.388596, 3.083632], [1.572831, 7.334054, 4.283866], [9.29509, 5.718105, 13.989683], [2.460462, 8.873053, 12.705293], [0.793192, 6.796235, 11.818365], [0.818418, 9.957886, 10.740949], [9.079048, 7.844454, 9.704587], [0.79296, 5.72093, 8.675657], [0.78383, 8.921748, 7.56056], [9.133644, 6.769933, 6.640972], [2.22695, 10.020894, 5.38463], [4.781812, 2.307024, 3.642715]]}}, {"cell": "Σ5(310) tilt boundary with one H", "site": "interstitial, 4 neighbours at 1.95–1.97 Å and the next at 2.90", "energy_from_the_grain_eV": -0.045, "k_mesh": [3, 3, 2], "energy_eV": -1073982.620309099, "stress_GPa": [[3.8817, -0.5282, 0.0613], [-0.5282, 2.0147, 0.0082], [0.0613, 0.0082, -0.5967]], "total_site_moment_bohr_magnetons": 0.0, "start_made_by": "relaxation in the learned potential PET-OMat", "start_angstrom": {"symbols": ["Ta", "Ta", "Ta", "Ta", "Ta", "Ta", "Ta", "Ta", "Ta", "Ta", "Ta", "Ta", "Ta", "Ta", "Ta", "Ta", "Ta", "Ta", "Ta", "Ta", "Ta", "Ta", "Ta", "Ta", "Ta", "Ta", "Ta", "Ta", "Ta", "Ta", "Ta", "Ta", "Ta", "Ta", "Ta", "Ta", "Ta", "Ta", "Ta", "Ta", "Ta", "Ta", "Ta", "Ta", "Ta", "Ta", "Ta", "Ta", "Ta", "Ta", "Ta", "Ta", "Ta", "Ta", "Ta", "Ta", "Ta", "Ta", "Ta", "Ta", "Ta", "Ta", "Ta", "Ta", "Ta", "Ta", "Ta", "Ta", "Ta", "Ta", "Ta", "Ta", "Ta", "Ta", "Ta", "Ta", "Ta", "Ta", "Ta", "Ta", "Ta", "Ta", "Ta", "Ta", "Ta", "Ta", "Ta", "Ta", "Ta", "Ta", "Ta", "Ta", "Ta", "Ta", "Ta", "Ta", "Ta", "Ta", "Ta", "Ta", "Ta", "Ta", "Ta", "Ta", "Ta", "Ta", "Ta", "Ta", "H"], "cell": [[9.9156, 0.0, 0.0], [0.0, 10.45196, 0.0], [0.0, 0.0, 19.384134]], "positions": [[1.905961, 3.094636, 15.079917], [3.281935, 1.062292, 16.375576], [3.313582, 4.168992, 17.28527], [1.686579, 2.124296, 18.393104], [9.921614, 0.008439, 19.408697], [3.307115, 3.117326, 1.052377], [1.657716, 1.074364, 2.156376], [1.688129, 4.180675, 3.043775], [3.079708, 2.169962, 4.333515], [0.995688, 0.513251, 13.997877], [4.109714, 3.679976, 12.715841], [2.487877, 1.560833, 11.834973], [2.490412, 4.740707, 10.71751], [0.829287, 2.627219, 9.698999], [2.475972, 0.510015, 8.679134], [2.485647, 3.690118, 7.571691], [0.86416, 1.568922, 6.685019], [3.916741, 4.774663, 5.398627], [3.595315, 8.276006, 15.071229], [4.945836, 6.276376, 16.390292], [4.96793, 9.403006, 17.268147], [3.324428, 7.352194, 18.375694], [1.668486, 5.237816, 19.411866], [4.958071, 8.346419, 1.04084], [3.312033, 6.302292, 2.150057], [3.340482, 9.405722, 3.03892], [4.73285, 7.39379, 4.327217], [2.725314, 5.698436, 14.008479], [5.754503, 8.910739, 12.714353], [4.117137, 6.805129, 11.818405], [4.137886, 9.973439, 10.732855], [2.483195, 7.85601, 9.698181], [4.126932, 5.736038, 8.672685], [4.136165, 8.916209, 7.57101], [2.517269, 6.793451, 6.67565], [5.558995, 10.004474, 5.393766], [5.164085, 3.104345, 15.083719], [6.592492, 1.086673, 16.35957], [6.609047, 4.150113, 17.269278], [4.973599, 2.115741, 18.375697], [3.315312, 0.007258, 19.402022], [6.610901, 3.118316, 1.040909], [4.965173, 1.07373, 2.151897], [4.99593, 4.180908, 3.037348], [6.377568, 2.171343, 4.33616], [4.372129, 0.47205, 14.020578], [7.398893, 3.717608, 12.762352], [5.802021, 1.562873, 11.845742], [5.802386, 4.741163, 10.734092], [4.137839, 2.624974, 9.707055], [5.780856, 0.511425, 8.681001], [5.791788, 3.688033, 7.577402], [4.171353, 1.567765, 6.685115], [7.214344, 4.777997, 5.399284], [6.820229, 8.302757, 15.086273], [8.269998, 6.336288, 16.345253], [8.256207, 9.399167, 17.269175], [6.638892, 7.346541, 18.367693], [4.966065, 5.235199, 19.405479], [8.26165, 8.343774, 1.039208], [6.619366, 6.299528, 2.143584], [6.643486, 9.405359, 3.037601], [8.030948, 7.396235, 4.330075], [5.913614, 5.762895, 13.96527], [9.075913, 8.893656, 12.703215], [7.4448, 6.784283, 11.828046], [7.446466, 9.970691, 10.723012], [5.788478, 7.855669, 9.696388], [7.433119, 5.734693, 8.676281], [7.441588, 8.917362, 7.571421], [5.820456, 6.794526, 6.681655], [8.864283, 10.005244, 5.392438], [8.671353, 2.924183, 14.9697], [9.914636, 1.039643, 16.414658], [9.97301, 4.163668, 17.293759], [8.277385, 2.106119, 18.393411], [6.618877, 0.0105, 19.404306], [9.916712, 3.118831, 1.048919], [8.266648, 1.073831, 2.15572], [8.297775, 4.180647, 3.041786], [9.68479, 2.172935, 4.336603], [7.712346, 0.395706, 14.028937], [0.814748, 3.681353, 12.716699], [9.076489, 1.581367, 11.846102], [9.091398, 4.741372, 10.73198], [7.441057, 2.625652, 9.70699], [9.085561, 0.5121, 8.679628], [9.094633, 3.689583, 7.574077], [7.475567, 1.567727, 6.683639], [0.601991, 4.781763, 5.397324], [0.207089, 8.32665, 15.090967], [1.637385, 6.296245, 16.370602], [1.678056, 9.379505, 17.269903], [0.018709, 7.351371, 18.367718], [8.279091, 5.234024, 19.414055], [1.651704, 8.345649, 1.040919], [9.919588, 6.299628, 2.150194], [0.032271, 9.406682, 3.035862], [1.418605, 7.401282, 4.328972], [9.356141, 5.714335, 13.978273], [2.444265, 8.930115, 12.746524], [0.840111, 6.793704, 11.818081], [0.843589, 9.976003, 10.730117], [9.091796, 7.853487, 9.697742], [0.82222, 5.735059, 8.672503], [0.832321, 8.915907, 7.571408], [9.12714, 6.795681, 6.680522], [2.25167, 10.007064, 5.393757], [8.289858, 4.389207, 16.328451]]}, "relaxed_by_dft_angstrom": {"symbols": ["Ta", "Ta", "Ta", "Ta", "Ta", "Ta", "Ta", "Ta", "Ta", "Ta", "Ta", "Ta", "Ta", "Ta", "Ta", "Ta", "Ta", "Ta", "Ta", "Ta", "Ta", "Ta", "Ta", "Ta", "Ta", "Ta", "Ta", "Ta", "Ta", "Ta", "Ta", "Ta", "Ta", "Ta", "Ta", "Ta", "Ta", "Ta", "Ta", "Ta", "Ta", "Ta", "Ta", "Ta", "Ta", "Ta", "Ta", "Ta", "Ta", "Ta", "Ta", "Ta", "Ta", "Ta", "Ta", "Ta", "Ta", "Ta", "Ta", "Ta", "Ta", "Ta", "Ta", "Ta", "Ta", "Ta", "Ta", "Ta", "Ta", "Ta", "Ta", "Ta", "Ta", "Ta", "Ta", "Ta", "Ta", "Ta", "Ta", "Ta", "Ta", "Ta", "Ta", "Ta", "Ta", "Ta", "Ta", "Ta", "Ta", "Ta", "Ta", "Ta", "Ta", "Ta", "Ta", "Ta", "Ta", "Ta", "Ta", "Ta", "Ta", "Ta", "Ta", "Ta", "Ta", "Ta", "Ta", "Ta", "H"], "cell": [[9.9156, 0.0, 0.0], [0.0, 10.45196, 0.0], [0.0, 0.0, 19.384134]], "positions": [[1.842595, 3.140662, 15.1131], [3.261993, 1.071213, 16.349676], [3.289839, 4.182484, 17.298343], [1.6805, 2.128995, 18.382676], [9.916057, 0.00854, 19.404391], [3.293267, 3.114779, 1.048876], [1.684463, 1.058364, 2.134363], [1.702509, 4.172424, 3.06097], [3.146844, 2.118299, 4.290429], [0.938956, 0.550903, 13.977139], [4.122817, 3.679138, 12.692097], [2.504424, 1.54883, 11.843809], [2.498529, 4.742663, 10.705792], [0.828637, 2.632584, 9.692506], [2.482172, 0.509779, 8.694161], [2.481982, 3.70271, 7.563031], [0.857459, 1.579743, 6.719097], [4.031661, 4.709186, 5.431674], [3.648523, 8.255103, 15.084023], [4.950613, 6.261277, 16.417595], [4.94571, 9.424382, 17.29239], [3.311035, 7.355361, 18.381902], [1.658512, 5.244473, 19.41671], [4.955068, 8.340988, 1.059893], [3.283292, 6.32118, 2.178091], [3.352763, 9.384917, 3.071877], [4.834111, 7.351206, 4.311879], [2.75225, 5.694693, 14.002541], [5.778049, 8.882315, 12.70358], [4.105178, 6.820182, 11.801173], [4.140457, 9.972758, 10.742012], [2.489642, 7.853522, 9.697378], [4.117614, 5.73242, 8.66072], [4.117662, 8.922578, 7.563596], [2.548676, 6.781171, 6.619358], [5.494852, 10.041179, 5.377383], [5.103969, 3.120482, 15.097597], [6.571435, 1.071147, 16.339587], [6.595694, 4.151811, 17.270876], [4.966969, 2.120949, 18.364177], [3.310299, 0.003685, 19.397966], [6.615713, 3.114235, 1.045952], [4.972044, 1.046602, 2.135325], [4.972915, 4.210339, 3.005944], [6.267531, 2.22135, 4.334137], [4.438422, 0.433816, 14.032825], [7.392643, 3.716675, 12.792709], [5.817929, 1.564433, 11.844923], [5.81957, 4.74708, 10.745733], [4.149787, 2.620936, 9.71054], [5.794943, 0.509122, 8.664206], [5.824801, 3.661915, 7.598848], [4.151066, 1.589329, 6.696977], [7.150191, 4.801806, 5.40051], [6.735776, 8.370069, 15.135899], [8.234446, 6.340993, 16.321658], [8.236504, 9.406011, 17.284156], [6.639735, 7.349873, 18.369202], [4.957945, 5.237119, 19.40998], [8.248428, 8.341071, 1.03945], [6.646801, 6.282346, 2.130506], [6.661265, 9.396893, 3.06155], [8.102012, 7.345279, 4.289133], [5.854318, 5.793573, 13.955959], [9.08272, 8.897345, 12.687193], [7.464208, 6.771835, 11.84355], [7.452699, 9.970108, 10.710644], [5.788844, 7.860238, 9.695113], [7.439976, 5.735456, 8.694043], [7.437254, 8.930542, 7.563017], [5.813134, 6.806723, 6.719013], [8.985607, 9.936652, 5.428191], [8.701319, 2.950221, 15.004466], [9.910169, 1.022089, 16.423945], [9.952949, 4.188506, 17.304411], [8.264445, 2.110756, 18.392679], [6.612222, 0.013829, 19.409073], [9.909927, 3.11396, 1.063886], [8.239479, 1.093214, 2.177672], [8.314742, 4.161022, 3.079146], [9.795464, 2.124071, 4.313155], [7.732232, 0.430657, 14.008637], [0.828584, 3.646512, 12.69982], [9.061036, 1.590941, 11.811956], [9.097008, 4.744927, 10.739401], [7.445467, 2.627879, 9.703583], [9.073156, 0.509255, 8.663016], [9.075037, 3.694897, 7.563077], [7.505193, 1.554624, 6.621977], [0.546764, 4.814366, 5.38129], [0.165646, 8.347038, 15.096814], [1.628826, 6.307403, 16.354641], [1.687206, 9.376427, 17.253351], [0.008499, 7.354899, 18.354485], [8.272122, 5.223829, 19.411004], [1.654862, 8.342507, 1.039631], [9.92483, 6.275397, 2.134565], [0.01261, 9.43546, 3.002767], [1.310964, 7.447375, 4.332314], [9.453875, 5.67442, 13.996859], [2.433652, 8.933124, 12.781332], [0.85848, 6.796798, 11.818404], [0.858652, 9.974651, 10.740761], [9.10267, 7.848261, 9.704017], [0.836865, 5.731466, 8.657799], [0.865452, 8.888817, 7.593008], [9.107283, 6.815073, 6.693137], [2.194301, 10.02664, 5.396087], [8.28023, 4.368847, 16.306536]]}}, {"cell": "clean Σ5(210) tilt boundary", "k_mesh": [3, 5, 2], "energy_eV": -835308.8032134116, "stress_GPa": [[0.7953, 0.0157, -0.1755], [0.0157, 1.0416, 0.3076], [-0.1755, 0.3076, 0.9779]], "total_site_moment_bohr_magnetons": 0.0, "start_made_by": "relaxation in the learned potential PET-OMat", "start_angstrom": {"symbols": ["Ta", "Ta", "Ta", "Ta", "Ta", "Ta", "Ta", "Ta", "Ta", "Ta", "Ta", "Ta", "Ta", "Ta", "Ta", "Ta", "Ta", "Ta", "Ta", "Ta", "Ta", "Ta", "Ta", "Ta", "Ta", "Ta", "Ta", "Ta", "Ta", "Ta", "Ta", "Ta", "Ta", "Ta", "Ta", "Ta", "Ta", "Ta", "Ta", "Ta", "Ta", "Ta", "Ta", "Ta", "Ta", "Ta", "Ta", "Ta", "Ta", "Ta", "Ta", "Ta", "Ta", "Ta", "Ta", "Ta", "Ta", "Ta", "Ta", "Ta", "Ta", "Ta", "Ta", "Ta", "Ta", "Ta", "Ta", "Ta", "Ta", "Ta", "Ta", "Ta", "Ta", "Ta", "Ta", "Ta", "Ta", "Ta", "Ta", "Ta", "Ta", "Ta", "Ta", "Ta"], "cell": [[9.9156, 0.0, 0.0], [0.0, 7.390652, -0.0], [-0.110173, -1.354953, 21.16825]], "positions": [[2.331821, 5.720113, 16.46456], [0.707757, 3.437848, 17.27122], [2.367544, 1.198331, 17.72173], [0.707716, -0.966713, 18.577754], [2.358245, 4.180233, 19.387665], [0.709623, 1.94522, 20.054784], [2.362654, -0.242961, 20.779695], [0.817582, 6.259807, 0.418793], [2.470614, 4.071626, 1.143704], [0.821991, 1.836613, 1.810823], [2.47252, 6.983559, 2.620734], [0.812692, 4.818515, 3.476759], [2.47248, 2.578999, 3.927269], [0.848415, 0.296733, 4.733928], [2.388651, 2.924441, 15.149951], [0.732901, 0.554519, 15.19056], [2.448808, 5.698879, 13.828199], [0.764346, 3.420771, 13.027837], [2.407358, 1.151519, 12.613244], [0.765947, 6.351472, 11.695096], [2.420421, 4.150055, 10.894097], [0.759815, 1.866792, 10.304392], [2.41429, -0.334626, 9.503392], [0.772878, 4.865328, 8.585244], [2.41589, 2.596075, 8.170651], [0.731429, 0.317967, 7.370289], [2.447335, 5.462327, 6.007928], [0.791585, 3.092405, 6.048538], [5.637021, 5.720113, 16.46456], [4.012957, 3.437848, 17.27122], [5.672744, 1.198331, 17.72173], [4.012916, -0.966713, 18.577754], [5.663445, 4.180233, 19.387665], [4.014823, 1.94522, 20.054784], [5.667854, -0.242961, 20.779695], [4.122782, 6.259807, 0.418793], [5.775814, 4.071626, 1.143704], [4.127191, 1.836613, 1.810823], [5.77772, 6.983559, 2.620734], [4.117892, 4.818515, 3.476759], [5.77768, 2.578999, 3.927269], [4.153615, 0.296733, 4.733928], [5.693851, 2.924441, 15.149951], [4.038101, 0.554519, 15.19056], [5.754008, 5.698879, 13.828199], [4.069546, 3.420771, 13.027837], [5.712558, 1.151519, 12.613244], [4.071147, 6.351472, 11.695096], [5.725621, 4.150055, 10.894097], [4.065015, 1.866792, 10.304392], [5.71949, -0.334626, 9.503392], [4.078078, 4.865328, 8.585244], [5.72109, 2.596075, 8.170651], [4.036629, 0.317967, 7.370289], [5.752535, 5.462327, 6.007928], [4.096785, 3.092405, 6.048538], [8.942221, 5.720113, 16.46456], [7.318157, 3.437848, 17.27122], [8.977944, 1.198331, 17.72173], [7.318116, -0.966713, 18.577754], [8.968645, 4.180233, 19.387665], [7.320023, 1.94522, 20.054784], [8.973054, -0.242961, 20.779695], [7.427982, 6.259807, 0.418793], [9.081014, 4.071626, 1.143704], [7.432391, 1.836613, 1.810823], [9.08292, 6.983559, 2.620734], [7.423092, 4.818515, 3.476759], [9.08288, 2.578999, 3.927269], [7.458815, 0.296733, 4.733928], [8.999051, 2.924441, 15.149951], [7.343301, 0.554519, 15.19056], [9.059208, 5.698879, 13.828199], [7.374746, 3.420771, 13.027837], [9.017758, 1.151519, 12.613244], [7.376347, 6.351472, 11.695096], [9.030821, 4.150055, 10.894097], [7.370215, 1.866792, 10.304392], [9.02469, -0.334626, 9.503392], [7.383278, 4.865328, 8.585244], [9.02629, 2.596075, 8.170651], [7.341829, 0.317967, 7.370289], [9.057735, 5.462327, 6.007928], [7.401985, 3.092405, 6.048538]]}, "relaxed_by_dft_angstrom": {"symbols": ["Ta", "Ta", "Ta", "Ta", "Ta", "Ta", "Ta", "Ta", "Ta", "Ta", "Ta", "Ta", "Ta", "Ta", "Ta", "Ta", "Ta", "Ta", "Ta", "Ta", "Ta", "Ta", "Ta", "Ta", "Ta", "Ta", "Ta", "Ta", "Ta", "Ta", "Ta", "Ta", "Ta", "Ta", "Ta", "Ta", "Ta", "Ta", "Ta", "Ta", "Ta", "Ta", "Ta", "Ta", "Ta", "Ta", "Ta", "Ta", "Ta", "Ta", "Ta", "Ta", "Ta", "Ta", "Ta", "Ta", "Ta", "Ta", "Ta", "Ta", "Ta", "Ta", "Ta", "Ta", "Ta", "Ta", "Ta", "Ta", "Ta", "Ta", "Ta", "Ta", "Ta", "Ta", "Ta", "Ta", "Ta", "Ta", "Ta", "Ta", "Ta", "Ta", "Ta", "Ta"], "cell": [[9.9156, 0.0, 0.0], [0.0, 7.390652, 0.0], [-0.110173, -1.354953, 21.16825]], "positions": [[2.364726, 5.75536, 16.463257], [0.719216, 3.47511, 17.212908], [2.372584, 1.212873, 17.732911], [0.716067, -0.950375, 18.573926], [2.365039, 4.183487, 19.363281], [0.711628, 1.952813, 20.061091], [2.363083, -0.239271, 20.784407], [0.817154, 6.256117, 0.414081], [2.468608, 4.064034, 1.137398], [0.815198, 1.833359, 1.835207], [2.464169, 6.967221, 2.624562], [0.807653, 4.803973, 3.465577], [2.461021, 2.541736, 3.985581], [0.815511, 0.261486, 4.735232], [2.391079, 2.833322, 15.153283], [0.73687, 0.506057, 15.173899], [2.424393, 5.732761, 13.83112], [0.758031, 3.450797, 13.090516], [2.407962, 1.176406, 12.5863], [0.762352, 6.370511, 11.702015], [2.417459, 4.134384, 10.928939], [0.762777, 1.882463, 10.269549], [2.417885, -0.353665, 9.496474], [0.772275, 4.84044, 8.612188], [2.422205, 2.56605, 8.107973], [0.755844, 0.284086, 7.367368], [2.443366, 5.51079, 6.024589], [0.789157, 3.183525, 6.045205], [5.669926, 5.75536, 16.463257], [4.024416, 3.47511, 17.212908], [5.677784, 1.212873, 17.732911], [4.021267, -0.950375, 18.573926], [5.670239, 4.183487, 19.363281], [4.016828, 1.952813, 20.061091], [5.668283, -0.239271, 20.784407], [4.122354, 6.256117, 0.414081], [5.773808, 4.064034, 1.137398], [4.120398, 1.833359, 1.835207], [5.769369, 6.967221, 2.624562], [4.112853, 4.803973, 3.465577], [5.766221, 2.541736, 3.985581], [4.120711, 0.261486, 4.735232], [5.696279, 2.833322, 15.153283], [4.04207, 0.506057, 15.173899], [5.729593, 5.732761, 13.83112], [4.063231, 3.450797, 13.090516], [5.713162, 1.176406, 12.5863], [4.067552, 6.370511, 11.702015], [5.722659, 4.134384, 10.928939], [4.067977, 1.882463, 10.269549], [5.723085, -0.353665, 9.496474], [4.077475, 4.84044, 8.612188], [5.727405, 2.56605, 8.107973], [4.061044, 0.284086, 7.367368], [5.748566, 5.51079, 6.024589], [4.094357, 3.183525, 6.045205], [8.975126, 5.75536, 16.463257], [7.329616, 3.47511, 17.212908], [8.982984, 1.212873, 17.732911], [7.326467, -0.950375, 18.573926], [8.975439, 4.183487, 19.363281], [7.322028, 1.952813, 20.061091], [8.973483, -0.239271, 20.784407], [7.427554, 6.256117, 0.414081], [9.079008, 4.064034, 1.137398], [7.425598, 1.833359, 1.835207], [9.074569, 6.967221, 2.624562], [7.418053, 4.803973, 3.465577], [9.071421, 2.541736, 3.985581], [7.425911, 0.261486, 4.735232], [9.001479, 2.833322, 15.153283], [7.34727, 0.506057, 15.173899], [9.034793, 5.732761, 13.83112], [7.368431, 3.450797, 13.090516], [9.018362, 1.176406, 12.5863], [7.372752, 6.370511, 11.702015], [9.027859, 4.134384, 10.928939], [7.373177, 1.882463, 10.269549], [9.028285, -0.353665, 9.496474], [7.382675, 4.84044, 8.612188], [9.032605, 2.56605, 8.107973], [7.366244, 0.284086, 7.367368], [9.053766, 5.51079, 6.024589], [7.399557, 3.183525, 6.045205]]}}, {"cell": "Σ5(210) tilt boundary with one H", "site": "interstitial, 5 neighbours at 1.94–2.19 Å and the next at 3.28", "energy_from_the_grain_eV": -0.123, "k_mesh": [3, 5, 2], "energy_eV": -835325.3428467867, "stress_GPa": [[0.5812, 0.0016, -0.2186], [0.0016, 0.7986, 0.3375], [-0.2186, 0.3375, 0.7944]], "total_site_moment_bohr_magnetons": 0.0, "start_made_by": "relaxation in the learned potential PET-OMat", "start_angstrom": {"symbols": ["Ta", "Ta", "Ta", "Ta", "Ta", "Ta", "Ta", "Ta", "Ta", "Ta", "Ta", "Ta", "Ta", "Ta", "Ta", "Ta", "Ta", "Ta", "Ta", "Ta", "Ta", "Ta", "Ta", "Ta", "Ta", "Ta", "Ta", "Ta", "Ta", "Ta", "Ta", "Ta", "Ta", "Ta", "Ta", "Ta", "Ta", "Ta", "Ta", "Ta", "Ta", "Ta", "Ta", "Ta", "Ta", "Ta", "Ta", "Ta", "Ta", "Ta", "Ta", "Ta", "Ta", "Ta", "Ta", "Ta", "Ta", "Ta", "Ta", "Ta", "Ta", "Ta", "Ta", "Ta", "Ta", "Ta", "Ta", "Ta", "Ta", "Ta", "Ta", "Ta", "Ta", "Ta", "Ta", "Ta", "Ta", "Ta", "Ta", "Ta", "Ta", "Ta", "Ta", "Ta", "H"], "cell": [[9.9156, 0.0, 0.0], [0.0, 7.390652, 0.0], [-0.110173, -1.354953, 21.16825]], "positions": [[2.345152, 5.758055, 16.466527], [0.709663, 3.480078, 17.218284], [2.363897, 1.218284, 17.739177], [0.702999, -0.943219, 18.576106], [2.350071, 4.189676, 19.367282], [0.695966, 1.960727, 20.06713], [2.345789, -0.231013, 20.784023], [0.797563, 6.26341, 0.415177], [2.449245, 4.0726, 1.140971], [0.791406, 1.842535, 1.83734], [2.445021, 6.97674, 2.611382], [0.78702, 4.815162, 3.475048], [2.444178, 2.548763, 3.979305], [0.800578, 0.28647, 4.724962], [2.394755, 2.834734, 15.161939], [0.739765, 0.506831, 15.187515], [2.454045, 5.73365, 13.839845], [0.776394, 3.45226, 13.097724], [2.422742, 1.175264, 12.599679], [0.780111, 6.369471, 11.708304], [2.437139, 4.131943, 10.940851], [0.785592, 1.878413, 10.281929], [2.444693, -0.354281, 9.51362], [0.784306, 4.842024, 8.624543], [2.45495, 2.569141, 8.126238], [0.843039, 0.313907, 7.386594], [2.446675, 5.501444, 6.044808], [0.812338, 3.181473, 6.052756], [5.650383, 5.758039, 16.466389], [4.015064, 3.479863, 17.217765], [5.669812, 1.21823, 17.73918], [4.008372, -0.943504, 18.575257], [5.656353, 4.189685, 19.36739], [4.002421, 1.960757, 20.063552], [5.653195, -0.230968, 20.784033], [4.105782, 6.262592, 0.411677], [5.759488, 4.072757, 1.140932], [4.098606, 1.841582, 1.829738], [5.746008, 6.977318, 2.611696], [4.098359, 4.81205, 3.471137], [5.73764, 2.54939, 3.979411], [4.070481, 0.261108, 4.730666], [5.701901, 2.834579, 15.162036], [4.045502, 0.506206, 15.184648], [5.762435, 5.733919, 13.839886], [4.082343, 3.452217, 13.100773], [5.731518, 1.175202, 12.599652], [4.088346, 6.369252, 11.713515], [5.745587, 4.131875, 10.940871], [4.093228, 1.878807, 10.289012], [5.745957, -0.354672, 9.513022], [4.093696, 4.839868, 8.623916], [5.747223, 2.568326, 8.125195], [4.117409, 0.278994, 7.381785], [5.744242, 5.501119, 6.04686], [4.095107, 3.176941, 6.051614], [8.955834, 5.75844, 16.466889], [7.320246, 3.480195, 17.218492], [8.974652, 1.218824, 17.740383], [7.313678, -0.943212, 18.576081], [8.961129, 4.190222, 19.367624], [7.308835, 1.960727, 20.067164], [8.95724, -0.232234, 20.786937], [7.413897, 6.263665, 0.41521], [9.062034, 4.073432, 1.149758], [7.405744, 1.84276, 1.83743], [9.052859, 6.979409, 2.623609], [7.409809, 4.815327, 3.475192], [9.049059, 2.543033, 4.004906], [7.340845, 0.28814, 4.725585], [9.005803, 2.836303, 15.161271], [7.351089, 0.506788, 15.187154], [9.066451, 5.73381, 13.839994], [7.388071, 3.452352, 13.097549], [9.03478, 1.175649, 12.598823], [7.396353, 6.369429, 11.708409], [9.049242, 4.130665, 10.934538], [7.400566, 1.878353, 10.281328], [9.052956, -0.358929, 9.494137], [7.402793, 4.840849, 8.624815], [9.058839, 2.565973, 8.102906], [7.391998, 0.311858, 7.387021], [9.052285, 5.472186, 6.062926], [7.378933, 3.181795, 6.052303], [9.054491, -0.016656, 6.038159]]}, "relaxed_by_dft_angstrom": {"symbols": ["Ta", "Ta", "Ta", "Ta", "Ta", "Ta", "Ta", "Ta", "Ta", "Ta", "Ta", "Ta", "Ta", "Ta", "Ta", "Ta", "Ta", "Ta", "Ta", "Ta", "Ta", "Ta", "Ta", "Ta", "Ta", "Ta", "Ta", "Ta", "Ta", "Ta", "Ta", "Ta", "Ta", "Ta", "Ta", "Ta", "Ta", "Ta", "Ta", "Ta", "Ta", "Ta", "Ta", "Ta", "Ta", "Ta", "Ta", "Ta", "Ta", "Ta", "Ta", "Ta", "Ta", "Ta", "Ta", "Ta", "Ta", "Ta", "Ta", "Ta", "Ta", "Ta", "Ta", "Ta", "Ta", "Ta", "Ta", "Ta", "Ta", "Ta", "Ta", "Ta", "Ta", "Ta", "Ta", "Ta", "Ta", "Ta", "Ta", "Ta", "Ta", "Ta", "Ta", "Ta", "H"], "cell": [[9.9156, 0.0, 0.0], [0.0, 7.390652, 0.0], [-0.110173, -1.354953, 21.16825]], "positions": [[2.358607, 5.756653, 16.472964], [0.717311, 3.47794, 17.21719], [2.371025, 1.215544, 17.73717], [0.713622, -0.947914, 18.581938], [2.361619, 4.186945, 19.368521], [0.706389, 1.958528, 20.065092], [2.357147, -0.230988, 20.785886], [0.807898, 6.263765, 0.417631], [2.459796, 4.075386, 1.140969], [0.802626, 1.84316, 1.839045], [2.460172, 6.981099, 2.616441], [0.794186, 4.815565, 3.474313], [2.460923, 2.562922, 3.972674], [0.854779, 0.291004, 4.730315], [2.391772, 2.828694, 15.16199], [0.739246, 0.504608, 15.160085], [2.427248, 5.722247, 13.843265], [0.761049, 3.444929, 13.099156], [2.41122, 1.175409, 12.591791], [0.762219, 6.371561, 11.715052], [2.419612, 4.135228, 10.945891], [0.765479, 1.885052, 10.271969], [2.428295, -0.353543, 9.517655], [0.770242, 4.838236, 8.626402], [2.439494, 2.577623, 8.129927], [0.829161, 0.308236, 7.387629], [2.452399, 5.4989, 6.054651], [0.822575, 3.17451, 6.051182], [5.670107, 5.75648, 16.472996], [4.023372, 3.4787, 17.217337], [5.675946, 1.215269, 17.737073], [4.018456, -0.946986, 18.581159], [5.666561, 4.186798, 19.368545], [4.012803, 1.960126, 20.063184], [5.665638, -0.230701, 20.785664], [4.117693, 6.265482, 0.413328], [5.772338, 4.075363, 1.140406], [4.113675, 1.842443, 1.828322], [5.760048, 6.98024, 2.61601], [4.107126, 4.81852, 3.472638], [5.751179, 2.564251, 3.971804], [4.108433, 0.280998, 4.738488], [5.698789, 2.828076, 15.161896], [4.044646, 0.503125, 15.164765], [5.727083, 5.721727, 13.843362], [4.066749, 3.443548, 13.101556], [5.720567, 1.175179, 12.591267], [4.07221, 6.371749, 11.720374], [5.731651, 4.13531, 10.945239], [4.077139, 1.883175, 10.283068], [5.730502, -0.353078, 9.517502], [4.083684, 4.840167, 8.629036], [5.729708, 2.576656, 8.128286], [4.081013, 0.291163, 7.381899], [5.738306, 5.498797, 6.04718], [4.094854, 3.172513, 6.050612], [8.972521, 5.758645, 16.472963], [7.329236, 3.477981, 17.217486], [8.981303, 1.215894, 17.736598], [7.323383, -0.94799, 18.582006], [8.972018, 4.186966, 19.365593], [7.319468, 1.958396, 20.064843], [8.969359, -0.232124, 20.790141], [7.427498, 6.263948, 0.417213], [9.074016, 4.071738, 1.148861], [7.425367, 1.843021, 1.838641], [9.068638, 6.982077, 2.625279], [7.422695, 4.815419, 3.473013], [9.063752, 2.552711, 4.003766], [7.354897, 0.292101, 4.729834], [9.002333, 2.83023, 15.159115], [7.350366, 0.503424, 15.158438], [9.035353, 5.724181, 13.843888], [7.372262, 3.444924, 13.098598], [9.023911, 1.17779, 12.585004], [7.38217, 6.371764, 11.715372], [9.03319, 4.133603, 10.937375], [7.387889, 1.885241, 10.271311], [9.036627, -0.351261, 9.505242], [7.394868, 4.838667, 8.624806], [9.042721, 2.573394, 8.098939], [7.339581, 0.307139, 7.387669], [9.053552, 5.449589, 6.052198], [7.368234, 3.175465, 6.050517], [9.048468, -0.004092, 6.052763]]}}, {"cell": "Σ5(210) tilt boundary with one H", "site": "interstitial, 4 neighbours at 1.95–1.98 Å and the next at 2.83", "energy_from_the_grain_eV": -0.025, "k_mesh": [3, 5, 2], "energy_eV": -835325.2444318142, "stress_GPa": [[0.5801, 0.0035, -0.2127], [0.0035, 0.6601, 0.3456], [-0.2127, 0.3456, 0.7579]], "total_site_moment_bohr_magnetons": 0.0, "start_made_by": "relaxation in the learned potential PET-OMat", "start_angstrom": {"symbols": ["Ta", "Ta", "Ta", "Ta", "Ta", "Ta", "Ta", "Ta", "Ta", "Ta", "Ta", "Ta", "Ta", "Ta", "Ta", "Ta", "Ta", "Ta", "Ta", "Ta", "Ta", "Ta", "Ta", "Ta", "Ta", "Ta", "Ta", "Ta", "Ta", "Ta", "Ta", "Ta", "Ta", "Ta", "Ta", "Ta", "Ta", "Ta", "Ta", "Ta", "Ta", "Ta", "Ta", "Ta", "Ta", "Ta", "Ta", "Ta", "Ta", "Ta", "Ta", "Ta", "Ta", "Ta", "Ta", "Ta", "Ta", "Ta", "Ta", "Ta", "Ta", "Ta", "Ta", "Ta", "Ta", "Ta", "Ta", "Ta", "Ta", "Ta", "Ta", "Ta", "Ta", "Ta", "Ta", "Ta", "Ta", "Ta", "Ta", "Ta", "Ta", "Ta", "Ta", "Ta", "H"], "cell": [[9.9156, 0.0, 0.0], [0.0, 7.390652, 0.0], [-0.110173, -1.354953, 21.16825]], "positions": [[2.372846, 5.765688, 16.466027], [0.729203, 3.473112, 17.218325], [2.374911, 1.21325, 17.775971], [0.71512, -0.950335, 18.58199], [2.367131, 4.182494, 19.375181], [0.714949, 1.950617, 20.074537], [2.363041, -0.244047, 20.796212], [0.816745, 6.253094, 0.423143], [2.468642, 4.06295, 1.147952], [0.813191, 1.830684, 1.845004], [2.461416, 6.965939, 2.630943], [0.806774, 4.804461, 3.471077], [2.458182, 2.542142, 3.9918], [0.804599, 0.26575, 4.735011], [2.391501, 2.882094, 15.151508], [0.671525, 0.473632, 15.263884], [2.42334, 5.711055, 13.834831], [0.753438, 3.474715, 13.088537], [2.409164, 1.187112, 12.504074], [0.764125, 6.38118, 11.698966], [2.418254, 4.140638, 10.923975], [0.765036, 1.891206, 10.256068], [2.421264, -0.343957, 9.488393], [0.772545, 4.848258, 8.610703], [2.426788, 2.577138, 8.096821], [0.7671, 0.293886, 7.363709], [2.443869, 5.519535, 6.030953], [0.78587, 3.196158, 6.04621], [5.695343, 5.733969, 16.471018], [4.023325, 3.474923, 17.215912], [5.682314, 1.206665, 17.752327], [4.026401, -0.952016, 18.583313], [5.672132, 4.179379, 19.371847], [4.015745, 1.950454, 20.073135], [5.666593, -0.245153, 20.794769], [4.122452, 6.253091, 0.423203], [5.773146, 4.061933, 1.144318], [4.117841, 1.830523, 1.845283], [5.766997, 6.965306, 2.63155], [4.112407, 4.804132, 3.471001], [5.76451, 2.54154, 3.990238], [4.109761, 0.2655, 4.735165], [5.689748, 2.828361, 15.159743], [4.107949, 0.476274, 15.244643], [5.719858, 5.73651, 13.832632], [4.067277, 3.469203, 13.090837], [5.709499, 1.184752, 12.584543], [4.065893, 6.382378, 11.699307], [5.724782, 4.144643, 10.933506], [4.071545, 1.891956, 10.255397], [5.72714, -0.346328, 9.49439], [4.079669, 4.84775, 8.611032], [5.734184, 2.575927, 8.108182], [4.07551, 0.292887, 7.364077], [5.749822, 5.519776, 6.028727], [4.098908, 3.195279, 6.046852], [8.972329, 5.73436, 16.469926], [7.334526, 3.46191, 17.214437], [8.979923, 1.207946, 17.756259], [7.329129, -0.956558, 18.588162], [8.977451, 4.179173, 19.372827], [7.322444, 1.948869, 20.07307], [8.974491, -0.245147, 20.794823], [7.427017, 6.252248, 0.422239], [9.079002, 4.062148, 1.144519], [7.423004, 1.830488, 1.843263], [9.071351, 6.965568, 2.631301], [7.417031, 4.804486, 3.469851], [9.067713, 2.541882, 3.989301], [7.415612, 0.266255, 4.737228], [9.016014, 2.827855, 15.160544], [7.3482, 0.49811, 15.201873], [9.029412, 5.738747, 13.833774], [7.369377, 3.459194, 13.101635], [9.027127, 1.183905, 12.586989], [7.373044, 6.384938, 11.703803], [9.025882, 4.14487, 10.932774], [7.376452, 1.888992, 10.274948], [9.030722, -0.34648, 9.493655], [7.38379, 4.849108, 8.6158], [9.035513, 2.57566, 8.108136], [7.378043, 0.293945, 7.36861], [9.05359, 5.520977, 6.028755], [7.401041, 3.1945, 6.048787], [2.382611, 1.116507, 14.517867]]}, "relaxed_by_dft_angstrom": {"symbols": ["Ta", "Ta", "Ta", "Ta", "Ta", "Ta", "Ta", "Ta", "Ta", "Ta", "Ta", "Ta", "Ta", "Ta", "Ta", "Ta", "Ta", "Ta", "Ta", "Ta", "Ta", "Ta", "Ta", "Ta", "Ta", "Ta", "Ta", "Ta", "Ta", "Ta", "Ta", "Ta", "Ta", "Ta", "Ta", "Ta", "Ta", "Ta", "Ta", "Ta", "Ta", "Ta", "Ta", "Ta", "Ta", "Ta", "Ta", "Ta", "Ta", "Ta", "Ta", "Ta", "Ta", "Ta", "Ta", "Ta", "Ta", "Ta", "Ta", "Ta", "Ta", "Ta", "Ta", "Ta", "Ta", "Ta", "Ta", "Ta", "Ta", "Ta", "Ta", "Ta", "Ta", "Ta", "Ta", "Ta", "Ta", "Ta", "Ta", "Ta", "Ta", "Ta", "Ta", "Ta", "H"], "cell": [[9.9156, 0.0, 0.0], [0.0, 7.390652, 0.0], [-0.110173, -1.354953, 21.16825]], "positions": [[2.370489, 5.77233, 16.474494], [0.728333, 3.471743, 17.225557], [2.374532, 1.212959, 17.762885], [0.71437, -0.957553, 18.58589], [2.36695, 4.182859, 19.377231], [0.712935, 1.948959, 20.070478], [2.364098, -0.240622, 20.792952], [0.818005, 6.254633, 0.423493], [2.46897, 4.06368, 1.148295], [0.815883, 1.833991, 1.843693], [2.463633, 6.97223, 2.630424], [0.808313, 4.807914, 3.473075], [2.459612, 2.545889, 3.993613], [0.812339, 0.26961, 4.739147], [2.392244, 2.902036, 15.156492], [0.682507, 0.494191, 15.19571], [2.417632, 5.68967, 13.842887], [0.750951, 3.455203, 13.084634], [2.411626, 1.201601, 12.478858], [0.762674, 6.380909, 11.709198], [2.416234, 4.14637, 10.930305], [0.762193, 1.897754, 10.252935], [2.420411, -0.342251, 9.495075], [0.7723, 4.851897, 8.61774], [2.425929, 2.58255, 8.099226], [0.760888, 0.297373, 7.368664], [2.442505, 5.523452, 6.059596], [0.785905, 3.195962, 6.046499], [5.68956, 5.721409, 16.471563], [4.022434, 3.471713, 17.226249], [5.682459, 1.197299, 17.743892], [4.027198, -0.957758, 18.58637], [5.671299, 4.178304, 19.372727], [4.018074, 1.949292, 20.071111], [5.670896, -0.244457, 20.792878], [4.122703, 6.254588, 0.423814], [5.773765, 4.063172, 1.14748], [4.11913, 1.834269, 1.843682], [5.768498, 6.969986, 2.62968], [4.111706, 4.808763, 3.47403], [5.765401, 2.544824, 3.991039], [4.116319, 0.268912, 4.738317], [5.68818, 2.825499, 15.163308], [4.098406, 0.494855, 15.20235], [5.720564, 5.731524, 13.838055], [4.067157, 3.455318, 13.084302], [5.716988, 1.185765, 12.587857], [4.06599, 6.379825, 11.705624], [5.725067, 4.146178, 10.941504], [4.073814, 1.896999, 10.252365], [5.727808, -0.345924, 9.498045], [4.078136, 4.851059, 8.619155], [5.733563, 2.585071, 8.111537], [4.076884, 0.298954, 7.367209], [5.750165, 5.520125, 6.052047], [4.099721, 3.197672, 6.04688], [8.967396, 5.722401, 16.470767], [7.333124, 3.447471, 17.224671], [8.982504, 1.197502, 17.743398], [7.328824, -0.965035, 18.585239], [8.978377, 4.178423, 19.37225], [7.323493, 1.948424, 20.070211], [8.972774, -0.244424, 20.792681], [7.428406, 6.251093, 0.424161], [9.080053, 4.062593, 1.147022], [7.425359, 1.832905, 1.842929], [9.074527, 6.968959, 2.630332], [7.417453, 4.807467, 3.47268], [9.068526, 2.544947, 3.99144], [7.42169, 0.265104, 4.738026], [9.011353, 2.825835, 15.162889], [7.348593, 0.502004, 15.19129], [9.022787, 5.729647, 13.837883], [7.366144, 3.455612, 13.109256], [9.01492, 1.185872, 12.58802], [7.37107, 6.382176, 11.710576], [9.024912, 4.146818, 10.942233], [7.375442, 1.892862, 10.275284], [9.029473, -0.34434, 9.502249], [7.384507, 4.851915, 8.6262], [9.034532, 2.585427, 8.111388], [7.379262, 0.301986, 7.369924], [9.051649, 5.516548, 6.038729], [7.399894, 3.189984, 6.049576], [2.39177, 1.063772, 14.45049]]}}, {"cell": "Σ5(210) tilt boundary with one H", "site": "interstitial, 4 neighbours at 1.96–2.00 Å and the next at 2.80", "energy_from_the_grain_eV": 0.002, "k_mesh": [3, 5, 2], "energy_eV": -835325.2169458005, "stress_GPa": [[0.6286, 0.0022, -0.2018], [0.0022, 0.7186, 0.3914], [-0.2018, 0.3914, 0.7105]], "total_site_moment_bohr_magnetons": 0.0, "start_made_by": "relaxation in the learned potential PET-OMat", "start_angstrom": {"symbols": ["Ta", "Ta", "Ta", "Ta", "Ta", "Ta", "Ta", "Ta", "Ta", "Ta", "Ta", "Ta", "Ta", "Ta", "Ta", "Ta", "Ta", "Ta", "Ta", "Ta", "Ta", "Ta", "Ta", "Ta", "Ta", "Ta", "Ta", "Ta", "Ta", "Ta", "Ta", "Ta", "Ta", "Ta", "Ta", "Ta", "Ta", "Ta", "Ta", "Ta", "Ta", "Ta", "Ta", "Ta", "Ta", "Ta", "Ta", "Ta", "Ta", "Ta", "Ta", "Ta", "Ta", "Ta", "Ta", "Ta", "Ta", "Ta", "Ta", "Ta", "Ta", "Ta", "Ta", "Ta", "Ta", "Ta", "Ta", "Ta", "Ta", "Ta", "Ta", "Ta", "Ta", "Ta", "Ta", "Ta", "Ta", "Ta", "Ta", "Ta", "Ta", "Ta", "Ta", "Ta", "H"], "cell": [[9.9156, 0.0, 0.0], [0.0, 7.390652, 0.0], [-0.110173, -1.354953, 21.16825]], "positions": [[2.369979, 5.699286, 16.482795], [0.724699, 3.454031, 17.220039], [2.374842, 1.20753, 17.809332], [0.714088, -0.972681, 18.602907], [2.366936, 4.159451, 19.382154], [0.708867, 1.939998, 20.082986], [2.3632, -0.252104, 20.8029], [0.816428, 6.242244, 0.430531], [2.468631, 4.051909, 1.154684], [0.812672, 1.819798, 1.852339], [2.461136, 6.956263, 2.64002], [0.806495, 4.796679, 3.474753], [2.457905, 2.535717, 3.998287], [0.802751, 0.261406, 4.741972], [2.397361, 2.862384, 15.145148], [0.684883, 0.521692, 15.104918], [2.425885, 5.723541, 13.821319], [0.755226, 3.468856, 13.090436], [2.408293, 1.187894, 12.583948], [0.759647, 6.391248, 11.707168], [2.417105, 4.156329, 10.930135], [0.768034, 1.900297, 10.269946], [2.420566, -0.339048, 9.499496], [0.773583, 4.855182, 8.614573], [2.426672, 2.579549, 8.111271], [0.767342, 0.29593, 7.3721], [2.443877, 5.518812, 6.024745], [0.789025, 3.194215, 6.054235], [5.667172, 5.753763, 16.474862], [4.027397, 3.457943, 17.220695], [5.676148, 1.19782, 17.738698], [4.028197, -0.972732, 18.602605], [5.673207, 4.169752, 19.377615], [4.022743, 1.939855, 20.083163], [5.670004, -0.255778, 20.800084], [4.122789, 6.242521, 0.430481], [5.77512, 4.050657, 1.148744], [4.118021, 1.819778, 1.852447], [5.766928, 6.955891, 2.638333], [4.112449, 4.796592, 3.474805], [5.763672, 2.535066, 3.996759], [4.108862, 0.261574, 4.742078], [5.698198, 2.853539, 15.157574], [4.103491, 0.516814, 15.097846], [5.726232, 5.746563, 13.837763], [4.064863, 3.463152, 13.086666], [5.723353, 1.199253, 12.571889], [4.071308, 6.391146, 11.706613], [5.722501, 4.153204, 10.928678], [4.067448, 1.899764, 10.268725], [5.725335, -0.338485, 9.500055], [4.078287, 4.854799, 8.613964], [5.731906, 2.57908, 8.111961], [4.072688, 0.295517, 7.372206], [5.749265, 5.517905, 6.024663], [4.095925, 3.194244, 6.053988], [8.993447, 5.754326, 16.475186], [7.33342, 3.469513, 17.223175], [8.989544, 1.197958, 17.74072], [7.328599, -0.963953, 18.589996], [8.976197, 4.169422, 19.377937], [7.323125, 1.936535, 20.065576], [8.971906, -0.255878, 20.800088], [7.427409, 6.242105, 0.427511], [9.077205, 4.05049, 1.148547], [7.423058, 1.820614, 1.84935], [9.07089, 6.955969, 2.638213], [7.417117, 4.795784, 3.473347], [9.06808, 2.535297, 3.996538], [7.41398, 0.260891, 4.741717], [9.001691, 2.857991, 15.157312], [7.354248, 0.5236, 15.131942], [9.026284, 5.751173, 13.83734], [7.367046, 3.474367, 13.094876], [9.012729, 1.201183, 12.574014], [7.372921, 6.389774, 11.706878], [9.028599, 4.153964, 10.929839], [7.375802, 1.900839, 10.268061], [9.032127, -0.337921, 9.50026], [7.38397, 4.855566, 8.614884], [9.037439, 2.579259, 8.112652], [7.377959, 0.295141, 7.37197], [9.05426, 5.518108, 6.024372], [7.400667, 3.192921, 6.054168], [2.383853, 0.234133, 16.07526]]}, "relaxed_by_dft_angstrom": {"symbols": ["Ta", "Ta", "Ta", "Ta", "Ta", "Ta", "Ta", "Ta", "Ta", "Ta", "Ta", "Ta", "Ta", "Ta", "Ta", "Ta", "Ta", "Ta", "Ta", "Ta", "Ta", "Ta", "Ta", "Ta", "Ta", "Ta", "Ta", "Ta", "Ta", "Ta", "Ta", "Ta", "Ta", "Ta", "Ta", "Ta", "Ta", "Ta", "Ta", "Ta", "Ta", "Ta", "Ta", "Ta", "Ta", "Ta", "Ta", "Ta", "Ta", "Ta", "Ta", "Ta", "Ta", "Ta", "Ta", "Ta", "Ta", "Ta", "Ta", "Ta", "Ta", "Ta", "Ta", "Ta", "Ta", "Ta", "Ta", "Ta", "Ta", "Ta", "Ta", "Ta", "Ta", "Ta", "Ta", "Ta", "Ta", "Ta", "Ta", "Ta", "Ta", "Ta", "Ta", "Ta", "H"], "cell": [[9.9156, 0.0, 0.0], [0.0, 7.390652, 0.0], [-0.110173, -1.354953, 21.16825]], "positions": [[2.365925, 5.679966, 16.463527], [0.724258, 3.437102, 17.232336], [2.373224, 1.204984, 17.820188], [0.71072, -0.983336, 18.593748], [2.365942, 4.16349, 19.378386], [0.707862, 1.939312, 20.084096], [2.363602, -0.255489, 20.794333], [0.816452, 6.239185, 0.424062], [2.468975, 4.051688, 1.157301], [0.814791, 1.821448, 1.847011], [2.46365, 6.95837, 2.628447], [0.807369, 4.795672, 3.478107], [2.459283, 2.531324, 4.0005], [0.811158, 0.25473, 4.733161], [2.39331, 2.881971, 15.140492], [0.692507, 0.527572, 15.151506], [2.419376, 5.746468, 13.805755], [0.754493, 3.47436, 13.093137], [2.408776, 1.197202, 12.593724], [0.759597, 6.391351, 11.689331], [2.417821, 4.15042, 10.937036], [0.765867, 1.898448, 10.268785], [2.421066, -0.336096, 9.48456], [0.772686, 4.85834, 8.623709], [2.426583, 2.59474, 8.115654], [0.767456, 0.315273, 7.36042], [2.442923, 5.523, 6.066787], [0.789657, 3.196787, 6.052706], [5.667379, 5.732223, 16.461304], [4.022951, 3.438544, 17.233111], [5.679908, 1.184374, 17.734832], [4.029319, -0.983872, 18.59425], [5.673484, 4.167841, 19.374891], [4.022548, 1.939303, 20.084367], [5.672546, -0.260015, 20.791735], [4.123925, 6.239365, 0.424353], [5.775457, 4.049627, 1.151168], [4.120013, 1.821551, 1.847315], [5.769051, 6.956869, 2.628805], [4.112359, 4.795758, 3.478087], [5.764311, 2.530436, 3.996785], [4.116709, 0.254993, 4.733567], [5.698269, 2.854535, 15.160174], [4.091646, 0.525228, 15.144452], [5.723687, 5.7625, 13.82201], [4.065728, 3.472786, 13.092894], [5.719731, 1.199474, 12.58023], [4.070545, 6.391727, 11.690095], [5.722837, 4.148135, 10.937682], [4.070661, 1.898117, 10.268618], [5.727343, -0.338398, 9.485447], [4.080115, 4.858311, 8.623664], [5.731099, 2.592212, 8.112397], [4.07186, 0.315109, 7.360827], [5.748229, 5.521854, 6.063111], [4.095938, 3.196822, 6.052741], [8.981615, 5.732852, 16.460747], [7.331828, 3.453418, 17.225917], [8.984044, 1.184744, 17.735948], [7.327711, -0.975539, 18.580777], [8.974267, 4.167783, 19.37467], [7.322899, 1.932067, 20.064117], [8.970817, -0.259913, 20.791468], [7.42794, 6.239122, 0.42212], [9.077816, 4.0495, 1.150873], [7.425092, 1.821896, 1.844373], [9.073564, 6.956832, 2.628519], [7.417662, 4.794407, 3.476311], [9.069969, 2.53027, 3.996612], [7.421824, 0.253145, 4.731793], [9.000917, 2.855896, 15.158577], [7.350835, 0.523512, 15.139883], [9.027885, 5.763361, 13.821202], [7.367445, 3.471961, 13.09702], [9.015263, 1.199862, 12.581217], [7.372824, 6.390315, 11.694313], [9.028463, 4.148335, 10.937716], [7.376272, 1.900069, 10.264775], [9.03074, -0.338273, 9.485165], [7.38399, 4.856657, 8.62164], [9.037691, 2.59227, 8.112628], [7.37745, 0.313909, 7.358939], [9.053241, 5.522099, 6.063744], [7.400957, 3.195806, 6.051673], [2.389209, 0.254726, 16.100371]]}}], "run_times": ["r²SCAN equation of state in the DFT code (1 atoms): 13 s on 16 vCPUs (Intel Xeon).", "vibrations with the learned potential PET-OMat (128 atoms): 99 s on 16 vCPUs (AMD EPYC).", "search for sites, and vibrations, with the learned potential PET-OMat, 4 runs (80 to 128 atoms): 140 to 236 s each on 16 vCPUs (AMD EPYC, Intel Xeon).", "r²SCAN relaxation, 14 runs (80 to 129 atoms): 41 to 2,249 s each on 16 vCPUs (AMD EPYC, Intel Xeon).", "search for the boundary's structure with the learned potential PET-OMat, 3 runs (80 to 108 atoms): 35 to 61 s each on 16 vCPUs (AMD EPYC)."]}